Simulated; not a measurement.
{"material": "Cd in Al at 500 K", "family": "solutes at the grain boundaries of a chip's metals", "design": {"metal": "Al", "solute": "Cd", "kelvin": 500}, "subject": "A solute's segregation to high-angle grain boundaries of a metal", "method": "The DFT code: r²SCAN with PAW at 420 eV and Gaussian smearing of 0.2 eV, extrapolated to none, with spin where the host is Ni, and a starting spin on solutes that may keep one. One solute lies in a cube of 108 atoms, or at one of three high-angle boundaries in a periodic bicrystal of 88 to 100. The learned potential PET-OMat (or PET-MAD, for O and F in Ni) picks up to four sites at each, and DFT relaxes them. The boundaries' widths, the harmonic vibrations and the thermal expansion come from such a potential. White and Coghlan's isotherm combines the sites. Each energy is corrected, from DFT's stress, for the strain that the cell would release if the grain could swell or the boundary widen. The boundary's stiffness is the potential's.", "check_against_measurements": {"summary": "Fourteen pairs, eleven in Cu or Ni and one each in Al, Pt and Nb, were compared with tracer diffusion, Auger spectra, microanalysis and boundary energies (among them Divinski and co-workers' on Ag, Bi, Ge and Ni in Cu), whose methods can differ by 0.3 eV, and by 0.9 for Fe in Cu. The change between two solutes, which was tested only in Cu and Ni, was 0.28 eV off, against 0.46 for predicting no change (in Cu alone, 0.27 against 0.34), with 17 of 18 large changes in the right direction, and our values were on average 0.2 eV too strong, and up to 0.5, or 0.7 for Co in Nb, a metal that isn't offered because one of our boundaries in it is unsound. The measured values were about 0.6 of ours, so the error grows with the strength, and none stronger than −1.1 eV was checked outside Fe. In Fe, which isn't offered, ten pairs did worse than predicting no change (0.55 against 0.35). Six more pairs, whose measurements are probably only bounds, came out 0.2 to 0.7 eV stronger than those, and nothing checks a solute in Ag, the deepest site or the added volume. The clean boundaries' energies, which the reports print, failed a check against hot metals (0.92 J/m² in Cu, against 0.63).", "properties": {"free energy of segregation to the boundaries": {"bar": "missed, with an error in a change of 0.28 eV on the fourteen pairs that we picked after seeing the measurements and before calculating, which is just at the bar and beats the 0.46 of predicting no change, and of 0.47 eV, with 12 of 18 large changes in the right direction, under the rules as first written, where predicting no change gives 0.39", "least_change_taken_as_resolved": "0.55 eV"}}, "failed": {"a clean boundary's energy": "an error in a change of 0.60 in the logarithm, against a bar of 0.30 and 0.50 for predicting no change"}}, "limits": "Three ordered boundaries stand for a polycrystal's. The sites fill independently, so solutes neither attract nor repel one another, beyond their own images 7 to 10 Å away. Whether the solute would dissolve or precipitate isn't tested. A site is set aside if the boundary rebuilds around it and stays so without the solute. In the small cell one grain can slide about 1 Å towards a solute. Such sites are kept, and their number is rough. A solute with no preference comes out near −0.05 eV, since the sites that are counted can make several monolayers. A solute with spin starts from one state in each cell, and no lower one is sought. In test cells of non-magnetic metals, of which only Cu's had a grain boundary, other starts lowered none by more than 0.13 eV, except Co in Au (0.7 eV).", "values": [{"property": "volume that one dissolved atom adds", "value": 7.152, "unit": "Å³"}, {"property": "free energy of segregation to the boundaries", "value": -0.37, "unit": "eV"}, {"property": "segregation energy at the deepest site that was calculated", "value": -0.544, "unit": "eV"}], "free_energy_of_segregation_eV_by_kelvin": {"400": -0.378, "500": -0.37, "600": -0.363, "700": -0.357, "800": -0.352, "900": -0.348}, "report": "Al is fcc here, with a = 3.993 Å and a bulk modulus of 92 GPa.\nIn the grain, Cd (in place of one Al, 12 neighbours at 2.87 Å and the next at 4.00) changes the volume by +7.15 Å³, or +45% of one Al atom's. The learned potential PET-OMat relaxed that cell, and r²SCAN relaxed it further.\nThe energy to move one Cd from the grain to each site, without vibrations, so that a negative one attracts it. The learned potential PET-OMat picked and first relaxed these sites, and r²SCAN in the DFT code relaxed them further wherever its forces asked for that. A site's number names a place in that clean boundary, and is the same for every solute in this metal. Its count can take in other sites that are nearly alike.\n  Σ5(210) tilt, clean 0.66 J/m² at 0 K:\n    -0.54 eV, counted as 5.6 sites/nm² (in place of one Al, 0.0 Å from site 2, 12 neighbours at 2.96–3.10 Å and the next at 3.99)\n    -0.32 eV, counted as 11.2 sites/nm² (in place of one Al, 0.2 Å from site 3, 11 neighbours at 2.81–3.10 Å and the next at 3.73)\n    -0.31 eV, counted as 11.2 sites/nm² (in place of one Al, 0.1 Å from site 1, with like sites only 2.54 Å apart, 10 neighbours at 2.57–3.10 Å and the next at 3.92)\n  Σ9(221) tilt, clean 0.61 J/m² at 0 K:\n    -0.40 eV, counted as 8.4 sites/nm² (in place of one Al, 0.4 Å from site 4, with like sites only 2.82 Å apart, 14 neighbours at 2.84–3.35 Å and the next at 4.18)\n    -0.33 eV, counted as 8.4 sites/nm² (in place of one Al, 0.1 Å from site 1, with like sites only 2.82 Å apart, 10 neighbours at 2.68–2.93 Å and the next at 3.85)\n    -0.26 eV, counted as 8.4 sites/nm² (in place of one Al, with the grains slid, 10 neighbours at 2.69–3.02 Å and the next at 3.67)\n  Σ5(100) twist, clean 0.49 J/m² at 0 K:\n    -0.34 eV, counted as 5.0 sites/nm² (in place of one Al, 0.0 Å from site 2, 12 neighbours at 2.94–3.02 Å and the next at 3.96)\n    -0.30 eV, counted as 20.1 sites/nm² (in place of one Al, 0.1 Å from site 1, with like sites only 2.62 Å apart, 10 neighbours at 2.64–2.94 Å and the next at 3.53)\n    -0.02 eV, counted as 20.1 sites/nm² (in place of one Al, 0.1 Å from site 3, with like sites only 2.79 Å apart, 12 neighbours at 2.80–2.99 Å and the next at 3.90)\nTo the three boundaries together, at 500 K and a quarter of a monolayer, the free energy of segregation is -0.37 eV. It would be -0.39 without the vibrations and thermal expansion, which are the learned potential's, on the structures that it relaxed.", "cells": [{"cell": "clean grain", "dft_version": "0.2.0", "k_mesh": [8, 8, 8], "energy_eV": -58364.29508489518, "stress_GPa": [[-0.036, 0.0, -0.0], [0.0, -0.036, 0.0], [-0.0, 0.0, -0.036]], "total_site_moment_bohr_magnetons": 0.0, "start_made_by": "the ideal lattice", "start_angstrom": {"symbols": ["Al", "Al", "Al", "Al", "Al", "Al", "Al", "Al", "Al", "Al", "Al", "Al", "Al", "Al", "Al", "Al", "Al", "Al", "Al", "Al", "Al", "Al", "Al", "Al", "Al", "Al", "Al", "Al", "Al", "Al", "Al", "Al", "Al", "Al", "Al", "Al", "Al", "Al", "Al", "Al", "Al", "Al", "Al", "Al", "Al", "Al", "Al", "Al", "Al", "Al", "Al", "Al", "Al", "Al", "Al", "Al", "Al", "Al", "Al", "Al", "Al", "Al", "Al", "Al", "Al", "Al", "Al", "Al", "Al", "Al", "Al", "Al", "Al", "Al", "Al", "Al", "Al", "Al", "Al", "Al", "Al", "Al", "Al", "Al", "Al", "Al", "Al", "Al", "Al", "Al", "Al", "Al", "Al", "Al", "Al", "Al", "Al", "Al", "Al", "Al", "Al", "Al", "Al", "Al", "Al", "Al", "Al", "Al"], "cell": [[11.9796, 0.0, 0.0], [0.0, 11.9796, 0.0], [0.0, 0.0, 11.9796]], "positions": [[0.0, 0.0, 0.0], [0.0, 1.9966, 1.9966], [1.9966, 0.0, 1.9966], [1.9966, 1.9966, 0.0], [0.0, 0.0, 3.9932], [0.0, 1.9966, 5.9898], [1.9966, 0.0, 5.9898], [1.9966, 1.9966, 3.9932], [0.0, 0.0, 7.9864], [0.0, 1.9966, 9.983], [1.9966, 0.0, 9.983], [1.9966, 1.9966, 7.9864], [0.0, 3.9932, 0.0], [0.0, 5.9898, 1.9966], [1.9966, 3.9932, 1.9966], [1.9966, 5.9898, 0.0], [0.0, 3.9932, 3.9932], [0.0, 5.9898, 5.9898], [1.9966, 3.9932, 5.9898], [1.9966, 5.9898, 3.9932], [0.0, 3.9932, 7.9864], [0.0, 5.9898, 9.983], [1.9966, 3.9932, 9.983], [1.9966, 5.9898, 7.9864], [0.0, 7.9864, 0.0], [0.0, 9.983, 1.9966], [1.9966, 7.9864, 1.9966], [1.9966, 9.983, 0.0], [0.0, 7.9864, 3.9932], [0.0, 9.983, 5.9898], [1.9966, 7.9864, 5.9898], [1.9966, 9.983, 3.9932], [0.0, 7.9864, 7.9864], [0.0, 9.983, 9.983], [1.9966, 7.9864, 9.983], [1.9966, 9.983, 7.9864], [3.9932, 0.0, 0.0], [3.9932, 1.9966, 1.9966], [5.9898, 0.0, 1.9966], [5.9898, 1.9966, 0.0], [3.9932, 0.0, 3.9932], [3.9932, 1.9966, 5.9898], [5.9898, 0.0, 5.9898], [5.9898, 1.9966, 3.9932], [3.9932, 0.0, 7.9864], [3.9932, 1.9966, 9.983], [5.9898, 0.0, 9.983], [5.9898, 1.9966, 7.9864], [3.9932, 3.9932, 0.0], [3.9932, 5.9898, 1.9966], [5.9898, 3.9932, 1.9966], [5.9898, 5.9898, 0.0], [3.9932, 3.9932, 3.9932], [3.9932, 5.9898, 5.9898], [5.9898, 3.9932, 5.9898], [5.9898, 5.9898, 3.9932], [3.9932, 3.9932, 7.9864], [3.9932, 5.9898, 9.983], [5.9898, 3.9932, 9.983], [5.9898, 5.9898, 7.9864], [3.9932, 7.9864, 0.0], [3.9932, 9.983, 1.9966], [5.9898, 7.9864, 1.9966], [5.9898, 9.983, 0.0], [3.9932, 7.9864, 3.9932], [3.9932, 9.983, 5.9898], [5.9898, 7.9864, 5.9898], [5.9898, 9.983, 3.9932], [3.9932, 7.9864, 7.9864], [3.9932, 9.983, 9.983], [5.9898, 7.9864, 9.983], [5.9898, 9.983, 7.9864], [7.9864, 0.0, 0.0], [7.9864, 1.9966, 1.9966], [9.983, 0.0, 1.9966], [9.983, 1.9966, 0.0], [7.9864, 0.0, 3.9932], [7.9864, 1.9966, 5.9898], [9.983, 0.0, 5.9898], [9.983, 1.9966, 3.9932], [7.9864, 0.0, 7.9864], [7.9864, 1.9966, 9.983], [9.983, 0.0, 9.983], [9.983, 1.9966, 7.9864], [7.9864, 3.9932, 0.0], [7.9864, 5.9898, 1.9966], [9.983, 3.9932, 1.9966], [9.983, 5.9898, 0.0], [7.9864, 3.9932, 3.9932], [7.9864, 5.9898, 5.9898], [9.983, 3.9932, 5.9898], [9.983, 5.9898, 3.9932], [7.9864, 3.9932, 7.9864], [7.9864, 5.9898, 9.983], [9.983, 3.9932, 9.983], [9.983, 5.9898, 7.9864], [7.9864, 7.9864, 0.0], [7.9864, 9.983, 1.9966], [9.983, 7.9864, 1.9966], [9.983, 9.983, 0.0], [7.9864, 7.9864, 3.9932], [7.9864, 9.983, 5.9898], [9.983, 7.9864, 5.9898], [9.983, 9.983, 3.9932], [7.9864, 7.9864, 7.9864], [7.9864, 9.983, 9.983], [9.983, 7.9864, 9.983], [9.983, 9.983, 7.9864]]}, "relaxed_by_dft_angstrom": {"symbols": ["Al", "Al", "Al", "Al", "Al", "Al", "Al", "Al", "Al", "Al", "Al", "Al", "Al", "Al", "Al", "Al", "Al", "Al", "Al", "Al", "Al", "Al", "Al", "Al", "Al", "Al", "Al", "Al", "Al", "Al", "Al", "Al", "Al", "Al", "Al", "Al", "Al", "Al", "Al", "Al", "Al", "Al", "Al", "Al", "Al", "Al", "Al", "Al", "Al", "Al", "Al", "Al", "Al", "Al", "Al", "Al", "Al", "Al", "Al", "Al", "Al", "Al", "Al", "Al", "Al", "Al", "Al", "Al", "Al", "Al", "Al", "Al", "Al", "Al", "Al", "Al", "Al", "Al", "Al", "Al", "Al", "Al", "Al", "Al", "Al", "Al", "Al", "Al", "Al", "Al", "Al", "Al", "Al", "Al", "Al", "Al", "Al", "Al", "Al", "Al", "Al", "Al", "Al", "Al", "Al", "Al", "Al", "Al"], "cell": [[11.9796, 0.0, 0.0], [0.0, 11.9796, 0.0], [0.0, 0.0, 11.9796]], "positions": [[0.0, 0.0, -0.0], [0.0, 1.9966, 1.9966], [1.9966, 0.0, 1.9966], [1.9966, 1.9966, -0.0], [0.0, 0.0, 3.9932], [0.0, 1.9966, 5.9898], [1.9966, 0.0, 5.9898], [1.9966, 1.9966, 3.9932], [0.0, 0.0, 7.9864], [0.0, 1.9966, 9.983], [1.9966, 0.0, 9.983], [1.9966, 1.9966, 7.9864], [0.0, 3.9932, -0.0], [0.0, 5.9898, 1.9966], [1.9966, 3.9932, 1.9966], [1.9966, 5.9898, -0.0], [0.0, 3.9932, 3.9932], [0.0, 5.9898, 5.9898], [1.9966, 3.9932, 5.9898], [1.9966, 5.9898, 3.9932], [0.0, 3.9932, 7.9864], [0.0, 5.9898, 9.983], [1.9966, 3.9932, 9.983], [1.9966, 5.9898, 7.9864], [0.0, 7.9864, -0.0], [0.0, 9.983, 1.9966], [1.9966, 7.9864, 1.9966], [1.9966, 9.983, -0.0], [0.0, 7.9864, 3.9932], [0.0, 9.983, 5.9898], [1.9966, 7.9864, 5.9898], [1.9966, 9.983, 3.9932], [0.0, 7.9864, 7.9864], [0.0, 9.983, 9.983], [1.9966, 7.9864, 9.983], [1.9966, 9.983, 7.9864], [3.9932, 0.0, -0.0], [3.9932, 1.9966, 1.9966], [5.9898, 0.0, 1.9966], [5.9898, 1.9966, -0.0], [3.9932, 0.0, 3.9932], [3.9932, 1.9966, 5.9898], [5.9898, 0.0, 5.9898], [5.9898, 1.9966, 3.9932], [3.9932, 0.0, 7.9864], [3.9932, 1.9966, 9.983], [5.9898, 0.0, 9.983], [5.9898, 1.9966, 7.9864], [3.9932, 3.9932, -0.0], [3.9932, 5.9898, 1.9966], [5.9898, 3.9932, 1.9966], [5.9898, 5.9898, -0.0], [3.9932, 3.9932, 3.9932], [3.9932, 5.9898, 5.9898], [5.9898, 3.9932, 5.9898], [5.9898, 5.9898, 3.9932], [3.9932, 3.9932, 7.9864], [3.9932, 5.9898, 9.983], [5.9898, 3.9932, 9.983], [5.9898, 5.9898, 7.9864], [3.9932, 7.9864, -0.0], [3.9932, 9.983, 1.9966], [5.9898, 7.9864, 1.9966], [5.9898, 9.983, -0.0], [3.9932, 7.9864, 3.9932], [3.9932, 9.983, 5.9898], [5.9898, 7.9864, 5.9898], [5.9898, 9.983, 3.9932], [3.9932, 7.9864, 7.9864], [3.9932, 9.983, 9.983], [5.9898, 7.9864, 9.983], [5.9898, 9.983, 7.9864], [7.9864, 0.0, -0.0], [7.9864, 1.9966, 1.9966], [9.983, 0.0, 1.9966], [9.983, 1.9966, -0.0], [7.9864, 0.0, 3.9932], [7.9864, 1.9966, 5.9898], [9.983, 0.0, 5.9898], [9.983, 1.9966, 3.9932], [7.9864, 0.0, 7.9864], [7.9864, 1.9966, 9.983], [9.983, 0.0, 9.983], [9.983, 1.9966, 7.9864], [7.9864, 3.9932, -0.0], [7.9864, 5.9898, 1.9966], [9.983, 3.9932, 1.9966], [9.983, 5.9898, -0.0], [7.9864, 3.9932, 3.9932], [7.9864, 5.9898, 5.9898], [9.983, 3.9932, 5.9898], [9.983, 5.9898, 3.9932], [7.9864, 3.9932, 7.9864], [7.9864, 5.9898, 9.983], [9.983, 3.9932, 9.983], [9.983, 5.9898, 7.9864], [7.9864, 7.9864, -0.0], [7.9864, 9.983, 1.9966], [9.983, 7.9864, 1.9966], [9.983, 9.983, -0.0], [7.9864, 7.9864, 3.9932], [7.9864, 9.983, 5.9898], [9.983, 7.9864, 5.9898], [9.983, 9.983, 3.9932], [7.9864, 7.9864, 7.9864], [7.9864, 9.983, 9.983], [9.983, 7.9864, 9.983], [9.983, 9.983, 7.9864]]}}, {"cell": "grain with one Cd", "site": "in place of one Al, 12 neighbours at 2.87 Å and the next at 4.00", "energy_from_the_grain_eV": 0.0, "k_mesh": [8, 8, 8], "energy_eV": -66091.3166919538, "stress_GPa": [[-0.4179, 0.0, -0.0], [0.0, -0.4179, -0.0], [-0.0, -0.0, -0.4179]], "total_site_moment_bohr_magnetons": 0.0, "start_made_by": "relaxation in the learned potential PET-OMat", "start_angstrom": {"symbols": ["Cd", "Al", "Al", "Al", "Al", "Al", "Al", "Al", "Al", "Al", "Al", "Al", "Al", "Al", "Al", "Al", "Al", "Al", "Al", "Al", "Al", "Al", "Al", "Al", "Al", "Al", "Al", "Al", "Al", "Al", "Al", "Al", "Al", "Al", "Al", "Al", "Al", "Al", "Al", "Al", "Al", "Al", "Al", "Al", "Al", "Al", "Al", "Al", "Al", "Al", "Al", "Al", "Al", "Al", "Al", "Al", "Al", "Al", "Al", "Al", "Al", "Al", "Al", "Al", "Al", "Al", "Al", "Al", "Al", "Al", "Al", "Al", "Al", "Al", "Al", "Al", "Al", "Al", "Al", "Al", "Al", "Al", "Al", "Al", "Al", "Al", "Al", "Al", "Al", "Al", "Al", "Al", "Al", "Al", "Al", "Al", "Al", "Al", "Al", "Al", "Al", "Al", "Al", "Al", "Al", "Al", "Al", "Al"], "cell": [[11.9796, 0.0, 0.0], [0.0, 11.9796, 0.0], [0.0, 0.0, 11.9796]], "positions": [[0.001141, 0.002503, 0.005775], [0.001141, 2.044282, 2.047554], [2.042921, 0.002503, 2.047554], [2.042921, 2.044282, 0.005775], [0.001141, 0.002503, 4.00233], [0.001141, 1.999718, 5.995575], [1.998357, 0.002503, 5.995575], [2.002492, 2.003854, 4.005241], [0.001141, 0.002503, 7.98882], [0.001141, 2.044282, 9.943596], [2.042921, 0.002503, 9.943596], [2.002492, 2.003854, 7.985909], [0.001141, 3.999058, 0.005775], [0.001141, 5.992303, 2.00299], [2.002492, 4.001969, 2.007126], [1.998357, 5.992303, 0.005775], [0.001141, 4.010344, 4.013616], [0.001141, 5.992303, 5.995575], [2.001309, 3.998686, 5.995575], [2.001309, 5.992303, 4.001958], [0.001141, 4.010344, 7.977534], [0.001141, 5.992303, 9.98816], [2.002492, 4.001969, 9.984024], [2.001309, 5.992303, 7.989192], [0.001141, 7.985548, 0.005775], [0.001141, 9.940324, 2.047554], [2.002492, 7.982637, 2.007126], [2.042921, 9.940324, 0.005775], [0.001141, 7.974262, 4.013616], [0.001141, 9.984888, 5.995575], [2.001309, 7.98592, 5.995575], [2.002492, 9.980752, 4.005241], [0.001141, 7.974262, 7.977534], [0.001141, 9.940324, 9.943596], [2.002492, 7.982637, 9.984024], [2.002492, 9.980752, 7.985909], [3.997696, 0.002503, 0.005775], [4.000608, 2.003854, 2.007126], [5.990941, 0.002503, 2.00299], [5.990941, 1.999718, 0.005775], [4.008983, 0.002503, 4.013616], [3.997324, 2.00267, 5.995575], [5.990941, 0.002503, 5.995575], [5.990941, 2.00267, 4.001958], [4.008983, 0.002503, 7.977534], [4.000608, 2.003854, 9.984024], [5.990941, 0.002503, 9.98816], [5.990941, 2.00267, 7.989192], [4.008983, 4.010344, 0.005775], [3.997324, 5.992303, 2.005942], [5.990941, 3.998686, 2.005942], [5.990941, 5.992303, 0.005775], [3.995668, 3.99703, 4.000302], [3.995888, 5.992303, 5.995575], [5.990941, 3.997249, 5.995575], [5.990941, 5.992303, 4.000521], [3.995668, 3.99703, 7.990849], [3.997324, 5.992303, 9.985208], [5.990941, 3.998686, 9.985208], [5.990941, 5.992303, 7.990629], [4.008983, 7.974262, 0.005775], [4.000608, 9.980752, 2.007126], [5.990941, 7.98592, 2.005942], [5.990941, 9.984888, 0.005775], [3.995668, 7.987577, 4.000302], [3.997324, 9.981936, 5.995575], [5.990941, 7.987357, 5.995575], [5.990941, 9.981936, 4.001958], [3.995668, 7.987577, 7.990849], [4.000608, 9.980752, 9.984024], [5.990941, 7.98592, 9.985208], [5.990941, 9.981936, 7.989192], [7.984187, 0.002503, 0.005775], [7.981275, 2.003854, 2.007126], [9.938962, 0.002503, 2.047554], [9.938962, 2.044282, 0.005775], [7.9729, 0.002503, 4.013616], [7.984559, 2.00267, 5.995575], [9.983526, 0.002503, 5.995575], [9.979391, 2.003854, 4.005241], [7.9729, 0.002503, 7.977534], [7.981275, 2.003854, 9.984024], [9.938962, 0.002503, 9.943596], [9.979391, 2.003854, 7.985909], [7.9729, 4.010344, 0.005775], [7.984559, 5.992303, 2.005942], [9.979391, 4.001969, 2.007126], [9.983526, 5.992303, 0.005775], [7.986215, 3.99703, 4.000302], [7.985995, 5.992303, 5.995575], [9.980574, 3.998686, 5.995575], [9.980574, 5.992303, 4.001958], [7.986215, 3.99703, 7.990849], [7.984559, 5.992303, 9.985208], [9.979391, 4.001969, 9.984024], [9.980574, 5.992303, 7.989192], [7.9729, 7.974262, 0.005775], [7.981275, 9.980752, 2.007126], [9.979391, 7.982637, 2.007126], [9.938962, 9.940324, 0.005775], [7.986215, 7.987577, 4.000302], [7.984559, 9.981936, 5.995575], [9.980574, 7.98592, 5.995575], [9.979391, 9.980752, 4.005241], [7.986215, 7.987577, 7.990849], [7.981275, 9.980752, 9.984024], [9.979391, 7.982637, 9.984024], [9.979391, 9.980752, 7.985909]]}, "relaxed_by_dft_angstrom": {"symbols": ["Cd", "Al", "Al", "Al", "Al", "Al", "Al", "Al", "Al", "Al", "Al", "Al", "Al", "Al", "Al", "Al", "Al", "Al", "Al", "Al", "Al", "Al", "Al", "Al", "Al", "Al", "Al", "Al", "Al", "Al", "Al", "Al", "Al", "Al", "Al", "Al", "Al", "Al", "Al", "Al", "Al", "Al", "Al", "Al", "Al", "Al", "Al", "Al", "Al", "Al", "Al", "Al", "Al", "Al", "Al", "Al", "Al", "Al", "Al", "Al", "Al", "Al", "Al", "Al", "Al", "Al", "Al", "Al", "Al", "Al", "Al", "Al", "Al", "Al", "Al", "Al", "Al", "Al", "Al", "Al", "Al", "Al", "Al", "Al", "Al", "Al", "Al", "Al", "Al", "Al", "Al", "Al", "Al", "Al", "Al", "Al", "Al", "Al", "Al", "Al", "Al", "Al", "Al", "Al", "Al", "Al", "Al", "Al"], "cell": [[11.9796, 0.0, 0.0], [0.0, 11.9796, 0.0], [0.0, 0.0, 11.9796]], "positions": [[0.001141, 0.002503, 0.005775], [0.001141, 2.035432, 2.038704], [2.03407, 0.002503, 2.038704], [2.03407, 2.035432, 0.005775], [0.001141, 0.002503, 4.001545], [0.001141, 1.999923, 5.995575], [1.998561, 0.002503, 5.995575], [2.003417, 2.004779, 4.00768], [0.001141, 0.002503, 7.989605], [0.001141, 2.035432, 9.952446], [2.03407, 0.002503, 9.952446], [2.003417, 2.004779, 7.98347], [0.001141, 3.998273, 0.005775], [0.001141, 5.992303, 2.003195], [2.003417, 4.004408, 2.008051], [1.998561, 5.992303, 0.005775], [0.001141, 4.006241, 4.009513], [0.001141, 5.992303, 5.995575], [2.0009, 3.999347, 5.995575], [2.0009, 5.992303, 4.002619], [0.001141, 4.006241, 7.981637], [0.001141, 5.992303, 9.987955], [2.003417, 4.004408, 9.983099], [2.0009, 5.992303, 7.988531], [0.001141, 7.986333, 0.005775], [0.001141, 9.949174, 2.038704], [2.003417, 7.980198, 2.008051], [2.03407, 9.949174, 0.005775], [0.001141, 7.978365, 4.009513], [0.001141, 9.984683, 5.995575], [2.0009, 7.985259, 5.995575], [2.003417, 9.979827, 4.00768], [0.001141, 7.978365, 7.981637], [0.001141, 9.949174, 9.952446], [2.003417, 7.980198, 9.983099], [2.003417, 9.979827, 7.98347], [3.996912, 0.002503, 0.005775], [4.003047, 2.004779, 2.008051], [5.990941, 0.002503, 2.003195], [5.990941, 1.999923, 0.005775], [4.004879, 0.002503, 4.009513], [3.997985, 2.002262, 5.995575], [5.990941, 0.002503, 5.995575], [5.990941, 2.002262, 4.002619], [4.004879, 0.002503, 7.981637], [4.003047, 2.004779, 9.983099], [5.990941, 0.002503, 9.987955], [5.990941, 2.002262, 7.988531], [4.004879, 4.006241, 0.005775], [3.997985, 5.992303, 2.005534], [5.990941, 3.999347, 2.005534], [5.990941, 5.992303, 0.005775], [3.996882, 3.998244, 4.001516], [3.997092, 5.992303, 5.995575], [5.990941, 3.998453, 5.995575], [5.990941, 5.992303, 4.001725], [3.996882, 3.998244, 7.989634], [3.997985, 5.992303, 9.985616], [5.990941, 3.999347, 9.985616], [5.990941, 5.992303, 7.989425], [4.004879, 7.978365, 0.005775], [4.003047, 9.979827, 2.008051], [5.990941, 7.985259, 2.005534], [5.990941, 9.984683, 0.005775], [3.996882, 7.986362, 4.001516], [3.997985, 9.982344, 5.995575], [5.990941, 7.986153, 5.995575], [5.990941, 9.982344, 4.002619], [3.996882, 7.986362, 7.989634], [4.003047, 9.979827, 9.983099], [5.990941, 7.985259, 9.985616], [5.990941, 9.982344, 7.988531], [7.984971, 0.002503, 0.005775], [7.978836, 2.004779, 2.008051], [9.947813, 0.002503, 2.038704], [9.947813, 2.035432, 0.005775], [7.977003, 0.002503, 4.009513], [7.983897, 2.002262, 5.995575], [9.983322, 0.002503, 5.995575], [9.978466, 2.004779, 4.00768], [7.977003, 0.002503, 7.981637], [7.978836, 2.004779, 9.983099], [9.947813, 0.002503, 9.952446], [9.978466, 2.004779, 7.98347], [7.977003, 4.006241, 0.005775], [7.983897, 5.992303, 2.005534], [9.978466, 4.004408, 2.008051], [9.983322, 5.992303, 0.005775], [7.985001, 3.998244, 4.001516], [7.984791, 5.992303, 5.995575], [9.980982, 3.999347, 5.995575], [9.980982, 5.992303, 4.002619], [7.985001, 3.998244, 7.989634], [7.983897, 5.992303, 9.985616], [9.978466, 4.004408, 9.983099], [9.980982, 5.992303, 7.988531], [7.977003, 7.978365, 0.005775], [7.978836, 9.979827, 2.008051], [9.978466, 7.980198, 2.008051], [9.947813, 9.949174, 0.005775], [7.985001, 7.986362, 4.001516], [7.983897, 9.982344, 5.995575], [9.980982, 7.985259, 5.995575], [9.978466, 9.979827, 4.00768], [7.985001, 7.986362, 7.989634], [7.978836, 9.979827, 9.983099], [9.978466, 7.980198, 9.983099], [9.978466, 9.979827, 7.98347]]}}, {"cell": "clean Σ5(210) tilt boundary", "dft_version": "0.2.0", "k_mesh": [6, 6, 3], "energy_eV": -47550.19484533505, "stress_GPa": [[1.1474, -0.0081, -0.0305], [-0.0081, 1.0438, -0.0202], [-0.0305, -0.0202, -0.1638]], "total_site_moment_bohr_magnetons": 0.0, "start_made_by": "relaxation in the learned potential PET-OMat", "start_angstrom": {"symbols": ["Al", "Al", "Al", "Al", "Al", "Al", "Al", "Al", "Al", "Al", "Al", "Al", "Al", "Al", "Al", "Al", "Al", "Al", "Al", "Al", "Al", "Al", "Al", "Al", "Al", "Al", "Al", "Al", "Al", "Al", "Al", "Al", "Al", "Al", "Al", "Al", "Al", "Al", "Al", "Al", "Al", "Al", "Al", "Al", "Al", "Al", "Al", "Al", "Al", "Al", "Al", "Al", "Al", "Al", "Al", "Al", "Al", "Al", "Al", "Al", "Al", "Al", "Al", "Al", "Al", "Al", "Al", "Al", "Al", "Al", "Al", "Al", "Al", "Al", "Al", "Al", "Al", "Al", "Al", "Al", "Al", "Al", "Al", "Al", "Al", "Al", "Al", "Al"], "cell": [[7.9864, 0.0, 0.0], [0.0, 8.929067, 0.0], [1.963323, -0.967316, 20.647925]], "positions": [[3.969121, 7.983656, 16.327994], [3.970422, 5.319845, 17.03033], [1.972177, 7.093885, 17.963649], [1.97211, 4.444408, 18.904418], [3.968736, 6.201106, 19.753597], [9.958331, -0.945847, 20.659217], [2.005004, 1.803582, 0.916911], [4.00163, 3.560279, 1.76609], [4.001562, 0.910802, 2.706859], [2.003317, 2.684842, 3.640178], [2.004619, 0.021032, 4.342514], [1.979569, 6.159783, 15.052795], [3.98274, 8.010216, 13.777139], [1.985715, 0.882248, 13.066823], [1.986866, 7.1207, 12.142896], [3.984285, 0.014464, 11.191094], [7.97837, 6.23461, 10.335254], [1.989455, 7.990224, 9.479414], [3.986874, 0.883988, 8.527612], [3.988024, 7.122439, 7.603685], [1.990999, -0.005528, 6.893369], [3.99417, 1.844905, 5.617713], [5.965721, 3.519122, 16.327994], [5.967022, 0.855312, 17.03033], [3.968777, 2.629352, 17.963649], [3.96871, -0.020125, 18.904418], [5.965336, 1.736572, 19.753597], [3.968531, 3.518686, 20.659217], [4.001604, 6.268115, 0.916911], [5.99823, 8.024813, 1.76609], [5.998162, 5.375336, 2.706859], [3.999917, 7.149376, 3.640178], [4.001219, 4.485565, 4.342514], [3.976169, 1.695249, 15.052795], [5.97934, 3.545683, 13.777139], [3.982315, 5.346782, 13.066823], [3.983466, 2.656167, 12.142896], [5.980885, 4.478997, 11.191094], [1.98857, 1.770077, 10.335254], [3.986055, 3.52569, 9.479414], [5.983474, 5.348521, 8.527612], [5.984624, 2.657906, 7.603685], [3.987599, 4.459005, 6.893369], [5.99077, 6.309438, 5.617713], [7.962321, 7.983656, 16.327994], [7.963622, 5.319845, 17.03033], [5.965377, 7.093885, 17.963649], [5.96531, 4.444408, 18.904418], [7.961936, 6.201106, 19.753597], [5.965131, -0.945847, 20.659217], [5.998204, 1.803582, 0.916911], [7.99483, 3.560279, 1.76609], [7.994762, 0.910802, 2.706859], [5.996517, 2.684842, 3.640178], [5.997819, 0.021032, 4.342514], [5.972769, 6.159783, 15.052795], [7.97594, 8.010216, 13.777139], [5.978915, 0.882248, 13.066823], [5.980066, 7.1207, 12.142896], [7.977485, 0.014464, 11.191094], [3.98517, 6.23461, 10.335254], [5.982655, 7.990224, 9.479414], [7.980074, 0.883988, 8.527612], [7.981224, 7.122439, 7.603685], [5.984199, -0.005528, 6.893369], [7.98737, 1.844905, 5.617713], [1.972521, 3.519122, 16.327994], [1.973822, 0.855312, 17.03033], [7.961977, 2.629352, 17.963649], [7.96191, -0.020125, 18.904418], [1.972136, 1.736572, 19.753597], [7.961731, 3.518686, 20.659217], [7.994804, 6.268115, 0.916911], [2.00503, 8.024813, 1.76609], [2.004962, 5.375336, 2.706859], [7.993117, 7.149376, 3.640178], [7.994419, 4.485565, 4.342514], [7.969369, 1.695249, 15.052795], [1.98614, 3.545683, 13.777139], [7.975515, 5.346782, 13.066823], [7.976666, 2.656167, 12.142896], [1.987685, 4.478997, 11.191094], [5.98177, 1.770077, 10.335254], [7.979255, 3.52569, 9.479414], [1.990274, 5.348521, 8.527612], [1.991424, 2.657906, 7.603685], [7.980799, 4.459005, 6.893369], [1.99757, 6.309438, 5.617713]]}, "relaxed_by_dft_angstrom": {"symbols": ["Al", "Al", "Al", "Al", "Al", "Al", "Al", "Al", "Al", "Al", "Al", "Al", "Al", "Al", "Al", "Al", "Al", "Al", "Al", "Al", "Al", "Al", "Al", "Al", "Al", "Al", "Al", "Al", "Al", "Al", "Al", "Al", "Al", "Al", "Al", "Al", "Al", "Al", "Al", "Al", "Al", "Al", "Al", "Al", "Al", "Al", "Al", "Al", "Al", "Al", "Al", "Al", "Al", "Al", "Al", "Al", "Al", "Al", "Al", "Al", "Al", "Al", "Al", "Al", "Al", "Al", "Al", "Al", "Al", "Al", "Al", "Al", "Al", "Al", "Al", "Al", "Al", "Al", "Al", "Al", "Al", "Al", "Al", "Al", "Al", "Al", "Al", "Al"], "cell": [[7.9864, 0.0, 0.0], [0.0, 8.929067, 0.0], [1.963323, -0.967316, 20.647925]], "positions": [[3.97259, 7.97898, 16.325213], [3.972203, 5.308927, 17.015453], [1.974022, 7.07277, 17.953382], [1.972997, 4.421212, 18.898987], [3.969067, 6.188509, 19.753048], [9.958331, -0.945848, 20.659217], [2.004673, 1.816178, 0.91746], [4.000743, 3.583476, 1.771521], [3.999718, 0.931918, 2.717126], [2.001537, 2.695761, 3.655055], [2.00115, 0.025707, 4.345295], [1.978063, 6.17674, 15.056726], [3.980667, 8.007582, 13.782592], [1.9841, 0.87279, 13.089037], [1.985766, 7.104908, 12.143829], [3.983712, 0.001213, 11.19996], [7.97837, 6.234611, 10.335254], [1.990027, 8.003474, 9.470548], [3.987973, 0.89978, 8.526679], [3.98964, 7.131898, 7.581471], [1.993072, -0.002894, 6.887916], [3.995676, 1.827947, 5.613782], [5.96919, 3.514447, 16.325213], [5.968803, 0.844393, 17.015453], [3.970622, 2.608236, 17.953382], [3.969597, -0.043322, 18.898987], [5.965667, 1.723976, 19.753048], [3.968531, 3.518686, 20.659217], [4.001273, 6.280712, 0.91746], [5.997343, 8.04801, 1.771521], [5.996318, 5.396451, 2.717126], [3.998137, 7.160294, 3.655055], [3.99775, 4.490241, 4.345295], [3.974663, 1.712207, 15.056726], [5.977267, 3.543048, 13.782592], [3.9807, 5.337323, 13.089037], [3.982366, 2.640374, 12.143829], [5.980312, 4.465747, 11.19996], [1.98857, 1.770077, 10.335254], [3.986627, 3.538941, 9.470548], [5.984573, 5.364313, 8.526679], [5.98624, 2.667364, 7.581471], [3.989672, 4.461639, 6.887916], [5.992276, 6.292481, 5.613782], [7.96579, 7.97898, 16.325213], [7.965403, 5.308927, 17.015453], [5.967222, 7.07277, 17.953382], [5.966197, 4.421212, 18.898987], [7.962267, 6.188509, 19.753048], [5.965131, -0.945848, 20.659217], [5.997873, 1.816178, 0.91746], [7.993943, 3.583476, 1.771521], [7.992918, 0.931918, 2.717126], [5.994737, 2.695761, 3.655055], [5.99435, 0.025707, 4.345295], [5.971263, 6.17674, 15.056726], [7.973867, 8.007582, 13.782592], [5.9773, 0.87279, 13.089037], [5.978966, 7.104908, 12.143829], [7.976912, 0.001213, 11.19996], [3.98517, 6.234611, 10.335254], [5.983227, 8.003474, 9.470548], [7.981173, 0.89978, 8.526679], [7.98284, 7.131898, 7.581471], [5.986272, -0.002894, 6.887916], [7.988876, 1.827947, 5.613782], [1.97599, 3.514447, 16.325213], [1.975603, 0.844393, 17.015453], [7.963822, 2.608236, 17.953382], [7.962797, -0.043322, 18.898987], [1.972467, 1.723976, 19.753048], [7.961731, 3.518686, 20.659217], [7.994473, 6.280712, 0.91746], [2.004143, 8.04801, 1.771521], [2.003118, 5.396451, 2.717126], [7.991337, 7.160294, 3.655055], [7.99095, 4.490241, 4.345295], [7.967863, 1.712207, 15.056726], [1.984067, 3.543048, 13.782592], [7.9739, 5.337323, 13.089037], [7.975566, 2.640374, 12.143829], [1.987112, 4.465747, 11.19996], [5.98177, 1.770077, 10.335254], [7.979827, 3.538941, 9.470548], [1.991373, 5.364313, 8.526679], [1.99304, 2.667364, 7.581471], [7.982872, 4.461639, 6.887916], [1.999076, 6.292481, 5.613782]]}}, {"cell": "Σ5(210) tilt boundary with one Cd", "site": "in place of one Al, 0.0 Å from site 2, 12 neighbours at 2.96–3.10 Å and the next at 3.99", "energy_from_the_grain_eV": -0.544, "k_mesh": [6, 6, 3], "energy_eV": -55277.75936513921, "stress_GPa": [[0.7921, -0.0052, -0.0318], [-0.0052, 0.6481, -0.0194], [-0.0318, -0.0194, -0.6225]], "total_site_moment_bohr_magnetons": 0.0, "start_made_by": "relaxation in the learned potential PET-OMat", "start_angstrom": {"symbols": ["Al", "Al", "Al", "Al", "Al", "Al", "Al", "Al", "Al", "Al", "Al", "Al", "Al", "Al", "Al", "Al", "Al", "Al", "Al", "Al", "Al", "Al", "Al", "Al", "Al", "Al", "Al", "Al", "Al", "Al", "Al", "Al", "Al", "Al", "Al", "Al", "Al", "Al", "Al", "Al", "Al", "Al", "Al", "Cd", "Al", "Al", "Al", "Al", "Al", "Al", "Al", "Al", "Al", "Al", "Al", "Al", "Al", "Al", "Al", "Al", "Al", "Al", "Al", "Al", "Al", "Al", "Al", "Al", "Al", "Al", "Al", "Al", "Al", "Al", "Al", "Al", "Al", "Al", "Al", "Al", "Al", "Al", "Al", "Al", "Al", "Al", "Al", "Al"], "cell": [[7.9864, 0.0, 0.0], [0.0, 8.929067, 0.0], [1.963323, -0.967316, 20.647925]], "positions": [[3.968794, 7.975541, 16.330395], [3.970008, 5.304144, 17.009654], [1.971222, 7.068851, 17.950891], [1.972318, 4.419397, 18.89189], [3.968059, 6.187732, 19.740358], [9.952451, -0.945717, 20.650213], [2.003685, 1.813973, 0.895641], [4.000889, 3.580046, 1.756922], [3.997083, 0.936155, 2.708704], [2.000051, 2.666633, 3.625389], [1.999815, 0.017967, 4.347491], [1.97608, 6.180312, 15.069268], [3.987282, 8.011881, 13.793763], [1.985929, 0.872873, 13.113553], [1.988042, 7.109243, 12.169861], [3.99289, 0.006393, 11.218623], [7.975776, 6.236275, 10.368633], [1.992942, 8.017285, 9.510154], [3.98765, 0.911338, 8.546973], [3.961981, 7.143278, 7.654509], [1.993373, -0.005467, 6.897703], [3.986597, 1.842127, 5.620744], [5.967635, 3.512807, 16.330688], [5.966618, 0.840476, 17.012351], [3.96878, 2.60294, 17.946313], [3.968814, -0.04695, 18.891058], [5.964757, 1.719731, 19.74254], [3.96765, 3.514912, 20.639772], [4.006308, 6.277137, 0.895926], [5.996249, 8.048, 1.778201], [5.994768, 5.383488, 2.701622], [3.966639, 7.164512, 3.59039], [3.934909, 4.47515, 4.337646], [3.9734, 1.715015, 15.066906], [5.979254, 3.546017, 13.795002], [3.983211, 5.339851, 13.112121], [3.984959, 2.641301, 12.166333], [5.983057, 4.465277, 11.22317], [1.991561, 1.772721, 10.371812], [3.98945, 3.541752, 9.496596], [5.98594, 5.359083, 8.551559], [5.98793, 2.713052, 7.592337], [3.930412, 4.452912, 6.90901], [5.989719, 6.311121, 5.62011], [7.962209, 7.978131, 16.332878], [7.962631, 5.307044, 17.015213], [5.965395, 7.068851, 17.950495], [5.965258, 4.419206, 18.891253], [7.961397, 6.186905, 19.751998], [5.969102, -0.946003, 20.650067], [5.996968, 1.816369, 0.917306], [7.992452, 3.580374, 1.756862], [7.9924, 0.93651, 2.709242], [5.993163, 2.73282, 3.654699], [5.991892, 0.093203, 4.340957], [5.970302, 6.180567, 15.066076], [7.971529, 8.011093, 13.795677], [5.979555, 0.875873, 13.103447], [5.981597, 7.107709, 12.153733], [7.973496, 0.005852, 11.219161], [3.992527, 6.23683, 10.368173], [5.985677, 8.00858, 9.47371], [7.985883, 0.912258, 8.548642], [8.012471, 7.142855, 7.656631], [5.989222, 0.075531, 6.908276], [7.996924, 1.842634, 5.620158], [1.970179, 3.512207, 16.333546], [1.972779, 0.840066, 17.013079], [7.961146, 2.602967, 17.951526], [7.962191, -0.045458, 18.898085], [1.971861, 1.719761, 19.742621], [7.961021, 3.512071, 20.644297], [7.987544, 6.277531, 0.896733], [2.002882, 8.056891, 1.743538], [2.001545, 5.389364, 2.671502], [8.019285, 7.165618, 3.592473], [8.04845, 4.476057, 4.3377], [7.966073, 1.714115, 15.066576], [1.98634, 3.54533, 13.798808], [7.975533, 5.339434, 13.11265], [7.978335, 2.641211, 12.166184], [1.990294, 4.46802, 11.230527], [5.984493, 1.776978, 10.347452], [7.982593, 3.542069, 9.497313], [1.99376, 5.364347, 8.582955], [1.99491, 2.644662, 7.621587], [8.044719, 4.452782, 6.909298], [1.997584, 6.305508, 5.621529]]}, "relaxed_by_dft_angstrom": {"symbols": ["Al", "Al", "Al", "Al", "Al", "Al", "Al", "Al", "Al", "Al", "Al", "Al", "Al", "Al", "Al", "Al", "Al", "Al", "Al", "Al", "Al", "Al", "Al", "Al", "Al", "Al", "Al", "Al", "Al", "Al", "Al", "Al", "Al", "Al", "Al", "Al", "Al", "Al", "Al", "Al", "Al", "Al", "Al", "Cd", "Al", "Al", "Al", "Al", "Al", "Al", "Al", "Al", "Al", "Al", "Al", "Al", "Al", "Al", "Al", "Al", "Al", "Al", "Al", "Al", "Al", "Al", "Al", "Al", "Al", "Al", "Al", "Al", "Al", "Al", "Al", "Al", "Al", "Al", "Al", "Al", "Al", "Al", "Al", "Al", "Al", "Al", "Al", "Al"], "cell": [[7.9864, 0.0, 0.0], [0.0, 8.929067, 0.0], [1.963323, -0.967316, 20.647925]], "positions": [[3.969415, 7.969247, 16.332417], [3.970905, 5.301503, 17.015883], [1.971054, 7.068938, 17.953352], [1.971032, 4.423669, 18.89122], [3.967448, 6.191226, 19.744091], [9.953337, -0.94386, 20.652806], [2.002496, 1.815918, 0.904263], [3.997469, 3.581822, 1.757812], [3.99707, 0.940357, 2.706347], [2.001738, 2.682096, 3.631909], [2.002664, 0.025824, 4.346399], [1.979646, 6.168694, 15.064639], [3.986887, 8.012591, 13.794129], [1.987521, 0.876967, 13.100658], [1.988811, 7.113164, 12.167616], [3.990313, 0.012039, 11.214904], [7.978494, 6.239387, 10.374412], [1.990792, 8.012657, 9.509253], [3.984714, 0.908154, 8.544893], [3.963498, 7.138312, 7.665331], [1.992646, -0.009665, 6.897292], [3.991834, 1.851827, 5.620187], [5.966151, 3.500332, 16.331399], [5.965854, 0.834786, 17.020336], [3.968066, 2.603345, 17.952357], [3.967552, -0.041996, 18.897539], [5.964928, 1.724931, 19.747724], [3.966379, 3.516456, 20.643566], [3.99989, 6.278367, 0.892708], [5.995888, 8.0462, 1.766754], [5.995761, 5.385569, 2.687401], [3.970205, 7.168881, 3.583697], [3.957067, 4.488964, 4.337753], [3.976454, 1.701928, 15.065512], [5.981211, 3.543111, 13.794354], [3.983752, 5.341388, 13.106301], [3.98656, 2.64651, 12.161601], [5.982561, 4.470729, 11.220672], [1.989691, 1.776159, 10.362718], [3.984743, 3.541262, 9.498727], [5.984445, 5.354927, 8.565287], [5.985987, 2.693583, 7.605104], [3.946241, 4.457744, 6.906672], [5.990866, 6.31806, 5.621221], [7.963204, 7.967856, 16.333534], [7.962825, 5.299755, 17.014129], [5.965692, 7.068736, 17.953878], [5.964594, 4.422633, 18.89176], [7.960322, 6.191614, 19.745639], [5.966129, -0.944289, 20.653472], [5.995841, 1.813866, 0.916172], [7.993304, 3.58101, 1.756864], [7.994994, 0.940081, 2.706777], [5.99451, 2.723357, 3.645657], [5.99517, 0.080648, 4.337475], [5.973487, 6.168368, 15.067421], [7.975563, 8.014203, 13.794735], [5.980608, 0.878707, 13.097213], [5.982768, 7.112545, 12.163833], [7.974612, 0.012908, 11.215433], [3.987816, 6.23887, 10.373116], [5.983583, 8.006725, 9.48811], [7.984178, 0.907921, 8.5447], [8.008198, 7.137468, 7.666917], [5.985598, 0.052349, 6.907966], [7.990724, 1.849586, 5.620909], [1.973655, 3.501613, 16.331891], [1.974785, 0.835581, 17.01867], [7.961982, 2.602676, 17.951095], [7.960751, -0.040729, 18.897664], [1.969258, 1.725069, 19.746388], [7.960006, 3.515936, 20.647039], [7.992056, 6.278718, 0.892917], [2.002525, 8.053884, 1.748429], [2.002539, 5.388826, 2.680248], [8.019616, 7.169657, 3.584881], [8.033427, 4.488044, 4.337476], [7.970603, 1.700708, 15.064339], [1.987745, 3.541955, 13.796058], [7.977087, 5.342348, 13.108028], [7.97757, 2.64789, 12.16099], [1.988961, 4.472328, 11.225759], [5.983353, 1.775339, 10.347469], [7.982429, 3.541877, 9.497909], [1.991434, 5.358296, 8.571135], [1.992503, 2.648953, 7.6164], [8.026076, 4.457521, 6.906303], [1.998386, 6.311778, 5.621417]]}}, {"cell": "Σ5(210) tilt boundary with one Cd", "site": "in place of one Al, 0.2 Å from site 3, 11 neighbours at 2.81–3.10 Å and the next at 3.73", "energy_from_the_grain_eV": -0.323, "k_mesh": [6, 6, 3], "energy_eV": -55277.54301392966, "stress_GPa": [[0.7703, -0.0069, -0.0308], [-0.0069, 0.6304, 0.0726], [-0.0308, 0.0726, -0.498]], "total_site_moment_bohr_magnetons": 0.0, "start_made_by": "relaxation in the learned potential PET-OMat", "start_angstrom": {"symbols": ["Al", "Al", "Al", "Al", "Al", "Al", "Al", "Al", "Al", "Al", "Al", "Al", "Al", "Al", "Al", "Al", "Al", "Al", "Al", "Al", "Al", "Al", "Al", "Cd", "Al", "Al", "Al", "Al", "Al", "Al", "Al", "Al", "Al", "Al", "Al", "Al", "Al", "Al", "Al", "Al", "Al", "Al", "Al", "Al", "Al", "Al", "Al", "Al", "Al", "Al", "Al", "Al", "Al", "Al", "Al", "Al", "Al", "Al", "Al", "Al", "Al", "Al", "Al", "Al", "Al", "Al", "Al", "Al", "Al", "Al", "Al", "Al", "Al", "Al", "Al", "Al", "Al", "Al", "Al", "Al", "Al", "Al", "Al", "Al", "Al", "Al", "Al", "Al"], "cell": [[7.9864, 0.0, 0.0], [0.0, 8.929067, 0.0], [1.963323, -0.967316, 20.647925]], "positions": [[3.84469, 7.877113, 16.332108], [3.94314, 5.277309, 17.059073], [1.975233, 7.030735, 18.070361], [1.974513, 4.381801, 18.934894], [3.987993, 6.164788, 19.78624], [9.959447, -0.95519, 20.703845], [2.003278, 1.80311, 0.941092], [4.001596, 3.570857, 1.792054], [3.999434, 0.919987, 2.724244], [2.003164, 2.687018, 3.674628], [2.006442, 0.017544, 4.360707], [1.976592, 6.130284, 15.032581], [3.975975, 8.043226, 13.795424], [1.982386, 0.886693, 13.025063], [1.98619, 7.124937, 12.142554], [3.992607, 0.024803, 11.195088], [7.976977, 6.261357, 10.332242], [1.990312, 8.027044, 9.47449], [3.988422, 0.922501, 8.529507], [3.989258, 7.152055, 7.582675], [1.992672, 0.015194, 6.898871], [3.99388, 1.830622, 5.62603], [5.967112, 3.601574, 16.337407], [5.970744, 0.783968, 16.66768], [3.97231, 2.592816, 17.975925], [3.970539, -0.063246, 18.908283], [5.966447, 1.707231, 19.776709], [3.967798, 3.503018, 20.692711], [4.002319, 6.269146, 0.943139], [5.994333, 8.038776, 1.79061], [5.995904, 5.387429, 2.741183], [3.997536, 7.150582, 3.672455], [3.996413, 4.480833, 4.361669], [3.845403, 1.767987, 14.96728], [5.977417, 3.573083, 13.790906], [3.988148, 5.371241, 13.079283], [3.988489, 2.675018, 12.133219], [5.979906, 4.497798, 11.203353], [1.988405, 1.798032, 10.322192], [3.989108, 3.563039, 9.468625], [5.984563, 5.386844, 8.5318], [5.985641, 2.68626, 7.584625], [3.990024, 4.480445, 6.898325], [5.989417, 6.295151, 5.628865], [8.096659, 7.876001, 16.331599], [7.994064, 5.275814, 17.059203], [5.968084, 7.036371, 17.929731], [5.967773, 4.39251, 18.929726], [7.946704, 6.164128, 19.786957], [5.9665, -0.956256, 20.656123], [6.001679, 1.803147, 0.94109], [7.994763, 3.571221, 1.803406], [7.992831, 0.921971, 2.74918], [5.992102, 2.686439, 3.675112], [5.986362, 0.016947, 4.36093], [5.97134, 6.220726, 15.06542], [7.97651, 8.042356, 13.793621], [5.976067, 0.904647, 13.112267], [5.97814, 7.145508, 12.151348], [7.967722, 0.024371, 11.194669], [3.986456, 6.26106, 10.334049], [5.983365, 8.023267, 9.469776], [7.980557, 0.921753, 8.529311], [7.982656, 7.151894, 7.580193], [5.98546, 0.015338, 6.898514], [7.98696, 1.830256, 5.629071], [1.976263, 3.487705, 16.326319], [1.975943, 0.840686, 17.062774], [7.962248, 2.592788, 17.975405], [7.964431, -0.063568, 18.907616], [1.973572, 1.706835, 19.790892], [7.965042, 3.502075, 20.692649], [7.995447, 6.269883, 0.944682], [2.008528, 8.03905, 1.790423], [2.002987, 5.387696, 2.740849], [7.990695, 7.15501, 3.678193], [7.989754, 4.483646, 4.362451], [8.095193, 1.767213, 14.964761], [1.98187, 3.585236, 13.762809], [7.964921, 5.372607, 13.073575], [7.968593, 2.674888, 12.131176], [1.987452, 4.489873, 11.190546], [5.981079, 1.796238, 10.338302], [7.97782, 3.562678, 9.46827], [1.991247, 5.38949, 8.528177], [1.993279, 2.688537, 7.578938], [7.98109, 4.479578, 6.898677], [1.998114, 6.296847, 5.628618]]}, "relaxed_by_dft_angstrom": {"symbols": ["Al", "Al", "Al", "Al", "Al", "Al", "Al", "Al", "Al", "Al", "Al", "Al", "Al", "Al", "Al", "Al", "Al", "Al", "Al", "Al", "Al", "Al", "Al", "Cd", "Al", "Al", "Al", "Al", "Al", "Al", "Al", "Al", "Al", "Al", "Al", "Al", "Al", "Al", "Al", "Al", "Al", "Al", "Al", "Al", "Al", "Al", "Al", "Al", "Al", "Al", "Al", "Al", "Al", "Al", "Al", "Al", "Al", "Al", "Al", "Al", "Al", "Al", "Al", "Al", "Al", "Al", "Al", "Al", "Al", "Al", "Al", "Al", "Al", "Al", "Al", "Al", "Al", "Al", "Al", "Al", "Al", "Al", "Al", "Al", "Al", "Al", "Al", "Al"], "cell": [[7.9864, 0.0, 0.0], [0.0, 8.929067, 0.0], [1.963323, -0.967316, 20.647925]], "positions": [[3.889652, 7.888189, 16.329737], [3.953523, 5.275959, 17.051877], [1.974137, 7.039714, 18.023884], [1.973454, 4.399079, 18.929817], [3.975831, 6.164379, 19.779996], [9.958814, -0.962124, 20.69171], [2.002649, 1.798445, 0.939798], [4.001056, 3.565533, 1.790388], [4.000256, 0.919754, 2.726162], [2.003833, 2.689871, 3.671011], [2.006111, 0.022618, 4.35972], [1.978786, 6.140569, 15.049691], [3.983683, 8.045974, 13.790426], [1.984272, 0.894762, 13.040696], [1.986855, 7.132001, 12.148751], [3.988102, 0.02826, 11.194581], [7.976248, 6.260587, 10.332851], [1.989272, 8.021961, 9.477067], [3.987853, 0.918907, 8.528398], [3.988139, 7.150543, 7.585875], [1.990577, 0.015345, 6.900074], [3.994759, 1.838845, 5.624945], [5.966939, 3.568841, 16.327853], [5.96988, 0.804447, 16.816273], [3.959327, 2.603112, 17.984987], [3.956395, -0.067252, 18.917297], [5.965971, 1.708107, 19.785034], [3.967236, 3.500402, 20.687478], [4.001478, 6.26147, 0.93662], [5.99405, 8.033084, 1.78744], [5.996961, 5.386697, 2.735491], [3.998737, 7.156197, 3.669791], [3.998991, 4.489654, 4.357729], [3.888016, 1.760292, 14.982826], [5.978696, 3.575863, 13.78181], [3.984389, 5.371963, 13.074428], [3.98363, 2.676205, 12.132214], [5.980266, 4.496555, 11.197941], [1.988022, 1.795791, 10.324465], [3.988605, 3.560268, 9.469791], [5.982494, 5.386074, 8.525775], [5.983849, 2.685826, 7.586441], [3.986959, 4.481521, 6.895994], [5.990769, 6.306095, 5.626762], [8.048474, 7.887644, 16.329194], [7.983045, 5.275095, 17.050439], [5.967245, 7.022605, 17.953145], [5.966286, 4.395857, 18.924422], [7.956452, 6.16431, 19.778923], [5.96546, -0.962405, 20.661775], [6.000251, 1.798477, 0.939216], [7.993948, 3.567517, 1.794796], [7.994044, 0.92098, 2.73859], [5.994, 2.690161, 3.669818], [5.991816, 0.022808, 4.357659], [5.97232, 6.190349, 15.055904], [7.973223, 8.044998, 13.789064], [5.978572, 0.908249, 13.086216], [5.979512, 7.140702, 12.145845], [7.972612, 0.027196, 11.193756], [3.986362, 6.260631, 10.332684], [5.982002, 8.023285, 9.471903], [7.977748, 0.919263, 8.528454], [7.980825, 7.150486, 7.58661], [5.984347, 0.016814, 6.896942], [7.986791, 1.839841, 5.626654], [1.976114, 3.487894, 16.330617], [1.975532, 0.828069, 17.039043], [7.974908, 2.604072, 17.984158], [7.977144, -0.067385, 18.916747], [1.972682, 1.704438, 19.779384], [7.963042, 3.50024, 20.68681], [7.994525, 6.264025, 0.939394], [2.007712, 8.032951, 1.788701], [2.003806, 5.386454, 2.735488], [7.991973, 7.156697, 3.671634], [7.992231, 4.487596, 4.360242], [8.058107, 1.759135, 14.982754], [1.98491, 3.580427, 13.770785], [7.97223, 5.37207, 13.072527], [7.975686, 2.675895, 12.131994], [1.987429, 4.493756, 11.188779], [5.980897, 1.794208, 10.336532], [7.975556, 3.559981, 9.470229], [1.990196, 5.385714, 8.527725], [1.992001, 2.685999, 7.584461], [7.981353, 4.481493, 6.897994], [1.997615, 6.306297, 5.627508]]}}, {"cell": "Σ5(210) tilt boundary with one Cd", "site": "in place of one Al, 0.1 Å from site 1, with like sites only 2.54 Å apart, 10 neighbours at 2.57–3.10 Å and the next at 3.92", "energy_from_the_grain_eV": -0.307, "k_mesh": [6, 6, 3], "energy_eV": -55277.52206475789, "stress_GPa": [[0.8347, -0.0064, -0.0268], [-0.0064, 0.6199, 0.0275], [-0.0268, 0.0275, -0.6197]], "total_site_moment_bohr_magnetons": 0.0, "start_made_by": "relaxation in the learned potential PET-OMat", "start_angstrom": {"symbols": ["Al", "Al", "Al", "Al", "Al", "Al", "Al", "Al", "Al", "Al", "Al", "Al", "Cd", "Al", "Al", "Al", "Al", "Al", "Al", "Al", "Al", "Al", "Al", "Al", "Al", "Al", "Al", "Al", "Al", "Al", "Al", "Al", "Al", "Al", "Al", "Al", "Al", "Al", "Al", "Al", "Al", "Al", "Al", "Al", "Al", "Al", "Al", "Al", "Al", "Al", "Al", "Al", "Al", "Al", "Al", "Al", "Al", "Al", "Al", "Al", "Al", "Al", "Al", "Al", "Al", "Al", "Al", "Al", "Al", "Al", "Al", "Al", "Al", "Al", "Al", "Al", "Al", "Al", "Al", "Al", "Al", "Al", "Al", "Al", "Al", "Al", "Al", "Al"], "cell": [[7.9864, 0.0, 0.0], [0.0, 8.929067, 0.0], [1.963323, -0.967316, 20.647925]], "positions": [[3.971854, 7.98062, 16.430785], [3.971064, 5.299039, 17.01665], [1.964161, 7.061396, 17.98106], [1.983081, 4.413737, 18.920822], [3.969232, 6.188096, 19.76612], [9.957312, -0.947858, 20.677719], [2.004842, 1.818731, 0.94453], [4.002815, 3.582048, 1.785047], [3.999201, 0.931335, 2.727717], [2.000708, 2.695909, 3.66908], [1.999298, 0.023139, 4.345449], [1.908994, 6.113318, 15.103889], [3.980165, 8.059833, 13.861467], [1.929926, 0.916499, 13.045996], [1.955865, 7.104475, 12.10333], [3.984539, 0.018289, 11.167198], [7.979813, 6.238559, 10.297711], [1.994707, 8.015339, 9.450769], [3.98884, 0.917663, 8.50152], [3.990602, 7.143637, 7.572926], [1.991984, 0.00593, 6.880562], [3.994914, 1.828963, 5.613391], [5.985776, 3.500409, 16.345591], [5.978383, 0.839696, 17.043102], [3.969938, 2.605974, 17.970276], [3.969928, -0.033115, 18.945668], [5.966608, 1.721745, 19.772621], [3.968789, 3.516045, 20.679756], [4.000561, 6.27858, 0.933257], [5.997438, 8.045874, 1.785635], [5.994837, 5.395431, 2.728584], [3.997068, 7.15916, 3.663617], [3.996064, 4.48971, 4.352819], [3.971528, 1.843362, 15.105524], [5.983944, 3.547131, 13.791229], [3.982464, 5.320074, 13.084159], [3.983301, 2.637419, 12.147295], [5.97301, 4.473224, 11.191975], [1.991084, 1.783704, 10.313537], [3.988062, 3.547413, 9.463788], [5.982365, 5.37512, 8.518246], [5.990613, 2.679016, 7.565933], [3.990133, 4.47022, 6.89001], [5.989925, 6.293406, 5.61382], [7.964119, 7.956601, 16.331836], [7.964368, 5.288275, 17.079901], [5.976261, 7.061457, 17.982161], [5.956855, 4.414158, 18.92094], [7.96301, 6.180855, 19.784532], [5.966315, -0.948021, 20.678024], [5.997696, 1.81242, 0.927754], [7.991959, 3.58175, 1.78291], [7.990997, 0.931622, 2.727781], [5.992878, 2.694978, 3.663222], [5.99223, 0.024539, 4.346761], [6.037509, 6.111242, 15.1011], [7.973607, 8.006599, 13.780123], [6.032035, 0.914668, 13.044443], [6.009579, 7.104735, 12.103356], [7.978784, 0.013168, 11.175829], [3.986261, 6.246025, 10.329197], [5.982043, 8.015374, 9.451827], [7.982542, 0.91022, 8.515186], [7.983602, 7.142298, 7.561365], [5.988319, 0.005797, 6.881438], [7.987461, 1.830008, 5.61177], [1.956128, 3.499111, 16.345325], [1.963731, 0.83884, 17.042476], [7.963445, 2.596349, 17.987262], [7.963384, -0.056255, 18.91274], [1.972117, 1.721517, 19.771989], [7.961916, 3.516359, 20.675915], [7.995471, 6.278519, 0.933506], [2.003946, 8.045282, 1.780608], [2.002936, 5.395168, 2.728744], [7.990201, 7.159205, 3.664151], [7.988512, 4.489028, 4.347216], [7.966423, 1.687632, 15.063204], [1.978424, 3.550002, 13.79094], [7.973859, 5.343845, 13.0655], [7.976906, 2.684714, 12.108995], [1.99768, 4.473373, 11.192253], [5.981842, 1.783632, 10.313856], [7.981593, 3.551658, 9.451524], [1.995468, 5.375138, 8.51807], [1.990653, 2.678988, 7.565058], [7.983143, 4.473136, 6.882728], [1.998559, 6.29298, 5.613737]]}, "relaxed_by_dft_angstrom": {"symbols": ["Al", "Al", "Al", "Al", "Al", "Al", "Al", "Al", "Al", "Al", "Al", "Al", "Cd", "Al", "Al", "Al", "Al", "Al", "Al", "Al", "Al", "Al", "Al", "Al", "Al", "Al", "Al", "Al", "Al", "Al", "Al", "Al", "Al", "Al", "Al", "Al", "Al", "Al", "Al", "Al", "Al", "Al", "Al", "Al", "Al", "Al", "Al", "Al", "Al", "Al", "Al", "Al", "Al", "Al", "Al", "Al", "Al", "Al", "Al", "Al", "Al", "Al", "Al", "Al", "Al", "Al", "Al", "Al", "Al", "Al", "Al", "Al", "Al", "Al", "Al", "Al", "Al", "Al", "Al", "Al", "Al", "Al", "Al", "Al", "Al", "Al", "Al", "Al"], "cell": [[7.9864, 0.0, 0.0], [0.0, 8.929067, 0.0], [1.963323, -0.967316, 20.647925]], "positions": [[3.968359, 7.962803, 16.414891], [3.971045, 5.291218, 17.033655], [1.962789, 7.062154, 17.984658], [1.976362, 4.416664, 18.919253], [3.968839, 6.186678, 19.768269], [9.956512, -0.949873, 20.677219], [2.003684, 1.812923, 0.94149], [4.002203, 3.577992, 1.782277], [4.00155, 0.933196, 2.725493], [2.002659, 2.702652, 3.662066], [2.003628, 0.03296, 4.343945], [1.921677, 6.110661, 15.098927], [3.986028, 8.056823, 13.847644], [1.940422, 0.917635, 13.037947], [1.961302, 7.112432, 12.11199], [3.98519, 0.023763, 11.165761], [7.97907, 6.237084, 10.307672], [1.991189, 8.009445, 9.458672], [3.985743, 0.909007, 8.505852], [3.988237, 7.137926, 7.581643], [1.987785, 0.004856, 6.882008], [3.994385, 1.84212, 5.60958], [5.979353, 3.493595, 16.343196], [5.973858, 0.834954, 17.049552], [3.969578, 2.603341, 17.97693], [3.969325, -0.03708, 18.939571], [5.965028, 1.72202, 19.77069], [3.967424, 3.5137, 20.677228], [3.998776, 6.273694, 0.931514], [5.995878, 8.041775, 1.784029], [5.996457, 5.395704, 2.723833], [3.999166, 7.164552, 3.657527], [3.999794, 4.499037, 4.346781], [3.974629, 1.800509, 15.098596], [5.983961, 3.548845, 13.790841], [3.983249, 5.325155, 13.074883], [3.984367, 2.651769, 12.139895], [5.977582, 4.477275, 11.190299], [1.991288, 1.782823, 10.314932], [3.986004, 3.546923, 9.46952], [5.979987, 5.368698, 8.518838], [5.988049, 2.675303, 7.575588], [3.987258, 4.467367, 6.886058], [5.991921, 6.306609, 5.614314], [7.964286, 7.959276, 16.334325], [7.964387, 5.288264, 17.068658], [5.975125, 7.063013, 17.98196], [5.961058, 4.416982, 18.918689], [7.960701, 6.183547, 19.78059], [5.964975, -0.949655, 20.676706], [5.996697, 1.808871, 0.927432], [7.990887, 3.577919, 1.783797], [7.992133, 0.933052, 2.726694], [5.995328, 2.700422, 3.659492], [5.995416, 0.032682, 4.347787], [6.031162, 6.109862, 15.097299], [7.977978, 8.015768, 13.781268], [6.027845, 0.917367, 13.03641], [6.009634, 7.112544, 12.111485], [7.978622, 0.014855, 11.176636], [3.985696, 6.246397, 10.327404], [5.981139, 8.009318, 9.459279], [7.980546, 0.904777, 8.519012], [7.981217, 7.138835, 7.581884], [5.987373, 0.006742, 6.884646], [7.987843, 1.845081, 5.61211], [1.962086, 3.493447, 16.343091], [1.967091, 0.835471, 17.051712], [7.962251, 2.598481, 17.979891], [7.961193, -0.050285, 18.916785], [1.971479, 1.721659, 19.771304], [7.960595, 3.512757, 20.673428], [7.994543, 6.273583, 0.932104], [2.003608, 8.042115, 1.779279], [2.003711, 5.395812, 2.723957], [7.991819, 7.164443, 3.656238], [7.992569, 4.499611, 4.346367], [7.969788, 1.688642, 15.064869], [1.981733, 3.551426, 13.790816], [7.975772, 5.354057, 13.073351], [7.977779, 2.682778, 12.117093], [1.991903, 4.477257, 11.189854], [5.979971, 1.78283, 10.314723], [7.979375, 3.543707, 9.459761], [1.993548, 5.368673, 8.518764], [1.988481, 2.673544, 7.575858], [7.982012, 4.476122, 6.884786], [1.997559, 6.305544, 5.614314]]}}, {"cell": "clean Σ9(221) tilt boundary", "dft_version": "0.2.0", "k_mesh": [6, 6, 2], "energy_eV": -51873.95274300951, "stress_GPa": [[0.6653, -0.0, -0.0], [-0.0, 0.4298, -0.0756], [-0.0, -0.0756, -0.1205]], "total_site_moment_bohr_magnetons": 0.0, "start_made_by": "relaxation in the learned potential PET-OMat", "start_angstrom": {"symbols": ["Al", "Al", "Al", "Al", "Al", "Al", "Al", "Al", "Al", "Al", "Al", "Al", "Al", "Al", "Al", "Al", "Al", "Al", "Al", "Al", "Al", "Al", "Al", "Al", "Al", "Al", "Al", "Al", "Al", "Al", "Al", "Al", "Al", "Al", "Al", "Al", "Al", "Al", "Al", "Al", "Al", "Al", "Al", "Al", "Al", "Al", "Al", "Al", "Al", "Al", "Al", "Al", "Al", "Al", "Al", "Al", "Al", "Al", "Al", "Al", "Al", "Al", "Al", "Al", "Al", "Al", "Al", "Al", "Al", "Al", "Al", "Al", "Al", "Al", "Al", "Al", "Al", "Al", "Al", "Al", "Al", "Al", "Al", "Al", "Al", "Al", "Al", "Al", "Al", "Al", "Al", "Al", "Al", "Al", "Al", "Al"], "cell": [[8.470856, 0.0, 0.0], [0.0, 8.470856, 0.0], [-0.0, -1.976533, 22.169873]], "positions": [[0.696981, 6.234235, 17.330133], [2.10879, 0.186205, 16.924385], [0.696981, 1.96728, 18.621892], [2.10879, 4.391044, 18.980704], [0.696981, -1.683618, 19.920353], [2.10879, 0.587889, 20.543976], [0.696981, 2.988031, 21.191383], [2.10879, 5.304702, 21.759375], [0.696981, 1.185464, 0.437215], [2.10879, 3.502134, 1.005208], [0.696981, 5.902277, 1.652615], [2.10879, 8.173784, 2.276238], [0.696981, 2.099122, 3.215887], [2.10879, 4.522885, 3.574698], [0.696981, 6.30396, 5.272205], [2.10879, 0.255931, 4.866457], [0.696981, 2.575184, 16.034259], [2.10879, 4.859469, 15.412936], [0.696981, -1.197228, 14.764753], [2.10879, 1.113983, 14.130154], [0.696981, 3.473735, 13.374828], [2.10879, 5.840253, 12.779496], [0.696981, -0.286709, 12.099228], [2.10879, 2.048191, 11.437266], [0.696981, 4.441974, 10.759324], [2.10879, 6.776875, 10.097363], [0.696981, 0.649913, 9.417095], [2.10879, 3.016431, 8.821762], [0.696981, 5.376183, 8.066436], [2.10879, 7.687393, 7.431838], [0.696981, 1.630697, 6.783655], [2.10879, 3.914982, 6.162332], [3.5206, 6.234235, 17.330133], [4.932409, 0.186205, 16.924385], [3.5206, 1.96728, 18.621892], [4.932409, 4.391044, 18.980704], [3.5206, -1.683618, 19.920353], [4.932409, 0.587889, 20.543976], [3.5206, 2.988031, 21.191383], [4.932409, 5.304702, 21.759375], [3.5206, 1.185464, 0.437215], [4.932409, 3.502134, 1.005208], [3.5206, 5.902277, 1.652615], [4.932409, 8.173784, 2.276238], [3.5206, 2.099122, 3.215887], [4.932409, 4.522885, 3.574698], [3.5206, 6.30396, 5.272205], [4.932409, 0.255931, 4.866457], [3.5206, 2.575184, 16.034259], [4.932409, 4.859469, 15.412936], [3.5206, -1.197228, 14.764753], [4.932409, 1.113983, 14.130154], [3.5206, 3.473735, 13.374828], [4.932409, 5.840253, 12.779496], [3.5206, -0.286709, 12.099228], [4.932409, 2.048191, 11.437266], [3.5206, 4.441974, 10.759324], [4.932409, 6.776875, 10.097363], [3.5206, 0.649913, 9.417095], [4.932409, 3.016431, 8.821762], [3.5206, 5.376183, 8.066436], [4.932409, 7.687393, 7.431838], [3.5206, 1.630697, 6.783655], [4.932409, 3.914982, 6.162332], [6.344218, 6.234235, 17.330133], [7.756028, 0.186205, 16.924385], [6.344218, 1.96728, 18.621892], [7.756028, 4.391044, 18.980704], [6.344218, -1.683618, 19.920353], [7.756028, 0.587889, 20.543976], [6.344218, 2.988031, 21.191383], [7.756028, 5.304702, 21.759375], [6.344218, 1.185464, 0.437215], [7.756028, 3.502134, 1.005208], [6.344218, 5.902277, 1.652615], [7.756028, 8.173784, 2.276238], [6.344218, 2.099122, 3.215887], [7.756028, 4.522885, 3.574698], [6.344218, 6.30396, 5.272205], [7.756028, 0.255931, 4.866457], [6.344218, 2.575184, 16.034259], [7.756028, 4.859469, 15.412936], [6.344218, -1.197228, 14.764753], [7.756028, 1.113983, 14.130154], [6.344218, 3.473735, 13.374828], [7.756028, 5.840253, 12.779496], [6.344218, -0.286709, 12.099228], [7.756028, 2.048191, 11.437266], [6.344218, 4.441974, 10.759324], [7.756028, 6.776875, 10.097363], [6.344218, 0.649913, 9.417095], [7.756028, 3.016431, 8.821762], [6.344218, 5.376183, 8.066436], [7.756028, 7.687393, 7.431838], [6.344218, 1.630697, 6.783655], [7.756028, 3.914982, 6.162332]]}, "relaxed_by_dft_angstrom": {"symbols": ["Al", "Al", "Al", "Al", "Al", "Al", "Al", "Al", "Al", "Al", "Al", "Al", "Al", "Al", "Al", "Al", "Al", "Al", "Al", "Al", "Al", "Al", "Al", "Al", "Al", "Al", "Al", "Al", "Al", "Al", "Al", "Al", "Al", "Al", "Al", "Al", "Al", "Al", "Al", "Al", "Al", "Al", "Al", "Al", "Al", "Al", "Al", "Al", "Al", "Al", "Al", "Al", "Al", "Al", "Al", "Al", "Al", "Al", "Al", "Al", "Al", "Al", "Al", "Al", "Al", "Al", "Al", "Al", "Al", "Al", "Al", "Al", "Al", "Al", "Al", "Al", "Al", "Al", "Al", "Al", "Al", "Al", "Al", "Al", "Al", "Al", "Al", "Al", "Al", "Al", "Al", "Al", "Al", "Al", "Al", "Al"], "cell": [[8.470856, 0.0, 0.0], [0.0, 8.470856, 0.0], [0.0, -1.976533, 22.169873]], "positions": [[0.696981, 6.229001, 17.336479], [2.10879, 0.177222, 16.872557], [0.696981, 1.940327, 18.605692], [2.10879, 4.371226, 19.00581], [0.696981, -1.684727, 19.921226], [2.10879, 0.599334, 20.554629], [0.696981, 2.985345, 21.175423], [2.10879, 5.308832, 21.767718], [0.696981, 1.181334, 0.428872], [2.10879, 3.50482, 1.021167], [0.696981, 5.890831, 1.641961], [2.10879, 8.174893, 2.275364], [0.696981, 2.118939, 3.190781], [2.10879, 4.549839, 3.590899], [0.696981, 6.312944, 5.324033], [2.10879, 0.261165, 4.860111], [0.696981, 2.576846, 16.02574], [2.10879, 4.871409, 15.406802], [0.696981, -1.206397, 14.759712], [2.10879, 1.113511, 14.11714], [0.696981, 3.477314, 13.383515], [2.10879, 5.834682, 12.773413], [0.696981, -0.284554, 12.097152], [2.10879, 2.055143, 11.438552], [0.696981, 4.435023, 10.758039], [2.10879, 6.774719, 10.099438], [0.696981, 0.655483, 9.423177], [2.10879, 3.012851, 8.813076], [0.696981, 5.376655, 8.079451], [2.10879, 7.696562, 7.436878], [0.696981, 1.618757, 6.789789], [2.10879, 3.913319, 6.170851], [3.5206, 6.229001, 17.336479], [4.932409, 0.177222, 16.872557], [3.5206, 1.940327, 18.605692], [4.932409, 4.371226, 19.00581], [3.5206, -1.684727, 19.921226], [4.932409, 0.599334, 20.554629], [3.5206, 2.985345, 21.175423], [4.932409, 5.308832, 21.767718], [3.5206, 1.181334, 0.428872], [4.932409, 3.50482, 1.021167], [3.5206, 5.890831, 1.641961], [4.932409, 8.174893, 2.275364], [3.5206, 2.118939, 3.190781], [4.932409, 4.549839, 3.590899], [3.5206, 6.312944, 5.324033], [4.932409, 0.261165, 4.860111], [3.5206, 2.576846, 16.02574], [4.932409, 4.871409, 15.406802], [3.5206, -1.206397, 14.759712], [4.932409, 1.113511, 14.11714], [3.5206, 3.477314, 13.383515], [4.932409, 5.834682, 12.773413], [3.5206, -0.284554, 12.097152], [4.932409, 2.055143, 11.438552], [3.5206, 4.435023, 10.758039], [4.932409, 6.774719, 10.099438], [3.5206, 0.655483, 9.423177], [4.932409, 3.012851, 8.813076], [3.5206, 5.376655, 8.079451], [4.932409, 7.696562, 7.436878], [3.5206, 1.618757, 6.789789], [4.932409, 3.913319, 6.170851], [6.344218, 6.229001, 17.336479], [7.756028, 0.177222, 16.872557], [6.344218, 1.940327, 18.605692], [7.756028, 4.371226, 19.00581], [6.344218, -1.684727, 19.921226], [7.756028, 0.599334, 20.554629], [6.344218, 2.985345, 21.175423], [7.756028, 5.308832, 21.767718], [6.344218, 1.181334, 0.428872], [7.756028, 3.50482, 1.021167], [6.344218, 5.890831, 1.641961], [7.756028, 8.174893, 2.275364], [6.344218, 2.118939, 3.190781], [7.756028, 4.549839, 3.590899], [6.344218, 6.312944, 5.324033], [7.756028, 0.261165, 4.860111], [6.344218, 2.576846, 16.02574], [7.756028, 4.871409, 15.406802], [6.344218, -1.206397, 14.759712], [7.756028, 1.113511, 14.11714], [6.344218, 3.477314, 13.383515], [7.756028, 5.834682, 12.773413], [6.344218, -0.284554, 12.097152], [7.756028, 2.055143, 11.438552], [6.344218, 4.435023, 10.758039], [7.756028, 6.774719, 10.099438], [6.344218, 0.655483, 9.423177], [7.756028, 3.012851, 8.813076], [6.344218, 5.376655, 8.079451], [7.756028, 7.696562, 7.436878], [6.344218, 1.618757, 6.789789], [7.756028, 3.913319, 6.170851]]}}, {"cell": "Σ9(221) tilt boundary with one Cd", "site": "in place of one Al, 0.4 Å from site 4, with like sites only 2.82 Å apart, 14 neighbours at 2.84–3.35 Å and the next at 4.18", "energy_from_the_grain_eV": -0.404, "k_mesh": [6, 6, 2], "energy_eV": -59601.38286904962, "stress_GPa": [[0.3294, -0.0, -0.0], [-0.0, 0.0641, 0.0939], [-0.0, 0.0939, -0.4184]], "total_site_moment_bohr_magnetons": 0.0, "start_made_by": "relaxation in the learned potential PET-OMat", "start_angstrom": {"symbols": ["Al", "Al", "Al", "Al", "Al", "Al", "Al", "Al", "Al", "Al", "Al", "Al", "Al", "Al", "Al", "Al", "Al", "Al", "Al", "Al", "Al", "Al", "Al", "Al", "Al", "Al", "Al", "Al", "Al", "Al", "Al", "Al", "Al", "Al", "Al", "Al", "Al", "Al", "Al", "Al", "Al", "Al", "Al", "Al", "Al", "Al", "Al", "Al", "Al", "Al", "Al", "Al", "Al", "Al", "Al", "Al", "Al", "Al", "Al", "Al", "Al", "Al", "Al", "Al", "Al", "Al", "Al", "Cd", "Al", "Al", "Al", "Al", "Al", "Al", "Al", "Al", "Al", "Al", "Al", "Al", "Al", "Al", "Al", "Al", "Al", "Al", "Al", "Al", "Al", "Al", "Al", "Al", "Al", "Al", "Al", "Al"], "cell": [[8.470856, 0.0, 0.0], [0.0, 8.470856, 0.0], [0.0, -1.976533, 22.169873]], "positions": [[0.733776, 6.374187, 17.339281], [2.135166, 0.238132, 16.741735], [0.740128, 1.730685, 18.623456], [2.135744, 4.304161, 18.971518], [0.695381, -1.730852, 19.954347], [2.125302, 0.530065, 20.63631], [0.699501, 2.912839, 21.189372], [2.099783, 5.237508, 21.771017], [0.698858, 1.117608, 0.475655], [2.11175, 3.450551, 1.059216], [0.698697, 5.828331, 1.659214], [2.108976, 8.099657, 2.311561], [0.698208, 2.091803, 3.196152], [2.112312, 4.525479, 3.615819], [0.698225, 6.33236, 5.312389], [2.110122, 0.280725, 4.87691], [0.703382, 2.636803, 16.053589], [2.102267, 4.935857, 15.428025], [0.69791, -1.159292, 14.720931], [2.113083, 1.184418, 14.100217], [0.695036, 3.532971, 13.402078], [2.10806, 5.875297, 12.769681], [0.698462, -0.230754, 12.089896], [2.110365, 2.108478, 11.440699], [0.69832, 4.477047, 10.763689], [2.110096, 6.817822, 10.105925], [0.698311, 0.695346, 9.425616], [2.11018, 3.050317, 8.823245], [0.69816, 5.41569, 8.091311], [2.109801, 7.72596, 7.440717], [0.698158, 1.65189, 6.8008], [2.109488, 3.949635, 6.196035], [3.521544, 6.285387, 17.353789], [4.907921, 0.238132, 16.741735], [3.521544, 1.83896, 18.626491], [4.907344, 4.304161, 18.971518], [3.521544, -1.757521, 19.955487], [4.917786, 0.530065, 20.63631], [3.521544, 2.928104, 21.181521], [4.943305, 5.237508, 21.771017], [3.521544, 1.100911, 0.472782], [4.931338, 3.450551, 1.059216], [3.521544, 5.832632, 1.642964], [4.934112, 8.099657, 2.311561], [3.521544, 2.092843, 3.192936], [4.930776, 4.525479, 3.615819], [3.521544, 6.330541, 5.315349], [4.932966, 0.280725, 4.87691], [3.521544, 2.664888, 16.063903], [4.94082, 4.935857, 15.428025], [3.521544, -1.174458, 14.725046], [4.930005, 1.184418, 14.100217], [3.521544, 3.533417, 13.403931], [4.935028, 5.875297, 12.769681], [3.521544, -0.233507, 12.094185], [4.932722, 2.108478, 11.440699], [3.521544, 4.47798, 10.765385], [4.932991, 6.817822, 10.105925], [3.521544, 0.69513, 9.425654], [4.932908, 3.050317, 8.823245], [3.521544, 5.415509, 8.091656], [4.933287, 7.72596, 7.440717], [3.521544, 1.651804, 6.799145], [4.9336, 3.949635, 6.196035], [6.309312, 6.374187, 17.339281], [7.756972, 0.234401, 16.754259], [6.30296, 1.730685, 18.623456], [7.756972, 4.19026, 18.649356], [6.347707, -1.730852, 19.954347], [7.756972, 0.547678, 20.629518], [6.343587, 2.912839, 21.189372], [7.756972, 5.247297, 21.792757], [6.344229, 1.117608, 0.475655], [7.756972, 3.450849, 1.067973], [6.34439, 5.828331, 1.659214], [7.756972, 8.10098, 2.311991], [6.34488, 2.091803, 3.196152], [7.756972, 4.523237, 3.62155], [6.344863, 6.33236, 5.312389], [7.756972, 0.281226, 4.87795], [6.339705, 2.636803, 16.053589], [7.756972, 4.948345, 15.435344], [6.345178, -1.159292, 14.720931], [7.756972, 1.184955, 14.103892], [6.348051, 3.532971, 13.402078], [7.756972, 5.878253, 12.767872], [6.344625, -0.230754, 12.089896], [7.756972, 2.107615, 11.440254], [6.344768, 4.477047, 10.763689], [7.756972, 6.81699, 10.105026], [6.344776, 0.695346, 9.425616], [7.756972, 3.049922, 8.823995], [6.344928, 5.41569, 8.091311], [7.756972, 7.726359, 7.441515], [6.34493, 1.65189, 6.8008], [7.756972, 3.949578, 6.198835]]}, "relaxed_by_dft_angstrom": {"symbols": ["Al", "Al", "Al", "Al", "Al", "Al", "Al", "Al", "Al", "Al", "Al", "Al", "Al", "Al", "Al", "Al", "Al", "Al", "Al", "Al", "Al", "Al", "Al", "Al", "Al", "Al", "Al", "Al", "Al", "Al", "Al", "Al", "Al", "Al", "Al", "Al", "Al", "Al", "Al", "Al", "Al", "Al", "Al", "Al", "Al", "Al", "Al", "Al", "Al", "Al", "Al", "Al", "Al", "Al", "Al", "Al", "Al", "Al", "Al", "Al", "Al", "Al", "Al", "Al", "Al", "Al", "Al", "Cd", "Al", "Al", "Al", "Al", "Al", "Al", "Al", "Al", "Al", "Al", "Al", "Al", "Al", "Al", "Al", "Al", "Al", "Al", "Al", "Al", "Al", "Al", "Al", "Al", "Al", "Al", "Al", "Al"], "cell": [[8.470856, 0.0, 0.0], [0.0, 8.470856, 0.0], [0.0, -1.976533, 22.169873]], "positions": [[0.733575, 6.354351, 17.323681], [2.130001, 0.229404, 16.796982], [0.738057, 1.777051, 18.629831], [2.140631, 4.305497, 18.970633], [0.698146, -1.74821, 19.946732], [2.118712, 0.518388, 20.614245], [0.697223, 2.915585, 21.185485], [2.105786, 5.237296, 21.772019], [0.698544, 1.121497, 0.466878], [2.110837, 3.457228, 1.039949], [0.699494, 5.833028, 1.655265], [2.108907, 8.105432, 2.306648], [0.698063, 2.088073, 3.191744], [2.110966, 4.52432, 3.607259], [0.698435, 6.33244, 5.320817], [2.109202, 0.278643, 4.874049], [0.702662, 2.630509, 16.059592], [2.105502, 4.92497, 15.415349], [0.697692, -1.150957, 14.732861], [2.112935, 1.180116, 14.117895], [0.696126, 3.532871, 13.398862], [2.10849, 5.881034, 12.771659], [0.698904, -0.231876, 12.096045], [2.109106, 2.106356, 11.44622], [0.698909, 4.480573, 10.76736], [2.109277, 6.818063, 10.101908], [0.697598, 0.697014, 9.429974], [2.109633, 3.055238, 8.825225], [0.69727, 5.414558, 8.088475], [2.109613, 7.726799, 7.442951], [0.697398, 1.650434, 6.801337], [2.10861, 3.947855, 6.19336], [3.521544, 6.274466, 17.339569], [4.913087, 0.229404, 16.796982], [3.521544, 1.846485, 18.636637], [4.902457, 4.305497, 18.970633], [3.521544, -1.758756, 19.942051], [4.924375, 0.518388, 20.614245], [3.521544, 2.91777, 21.179707], [4.937302, 5.237296, 21.772019], [3.521544, 1.109066, 0.466276], [4.932251, 3.457228, 1.039949], [3.521544, 5.83578, 1.643721], [4.93418, 8.105432, 2.306648], [3.521544, 2.08704, 3.19148], [4.932122, 4.52432, 3.607259], [3.521544, 6.332449, 5.321017], [4.933886, 0.278643, 4.874049], [3.521544, 2.654408, 16.07723], [4.937586, 4.92497, 15.415349], [3.521544, -1.163037, 14.736357], [4.930152, 1.180116, 14.117895], [3.521544, 3.529639, 13.402303], [4.934598, 5.881034, 12.771659], [3.521544, -0.234336, 12.095244], [4.933982, 2.106356, 11.44622], [3.521544, 4.480114, 10.768881], [4.933811, 6.818063, 10.101908], [3.521544, 0.697927, 9.429223], [4.933454, 3.055238, 8.825225], [3.521544, 5.415621, 8.08968], [4.933475, 7.726799, 7.442951], [3.521544, 1.650341, 6.799966], [4.934477, 3.947855, 6.19336], [6.309512, 6.354351, 17.323681], [7.756972, 0.22477, 16.812741], [6.305031, 1.777051, 18.629831], [7.756972, 4.218339, 18.641249], [6.344942, -1.74821, 19.946732], [7.756972, 0.527203, 20.59913], [6.345864, 2.915585, 21.185485], [7.756972, 5.245381, 21.790902], [6.344544, 1.121497, 0.466878], [7.756972, 3.45809, 1.045533], [6.343594, 5.833028, 1.655265], [7.756972, 8.105468, 2.303918], [6.345024, 2.088073, 3.191744], [7.756972, 4.524133, 3.612104], [6.344653, 6.33244, 5.320817], [7.756972, 0.281263, 4.872105], [6.340425, 2.630509, 16.059592], [7.756972, 4.937764, 15.423662], [6.345395, -1.150957, 14.732861], [7.756972, 1.180046, 14.119376], [6.346961, 3.532871, 13.398862], [7.756972, 5.884431, 12.772875], [6.344183, -0.231876, 12.096045], [7.756972, 2.10607, 11.443944], [6.344179, 4.480573, 10.76736], [7.756972, 6.817081, 10.104111], [6.34549, 0.697014, 9.429974], [7.756972, 3.053952, 8.825384], [6.345818, 5.414558, 8.088475], [7.756972, 7.728326, 7.441904], [6.34569, 1.650434, 6.801337], [7.756972, 3.947558, 6.194257]]}}, {"cell": "Σ9(221) tilt boundary with one Cd", "site": "in place of one Al, 0.1 Å from site 1, with like sites only 2.82 Å apart, 10 neighbours at 2.68–2.93 Å and the next at 3.85", "energy_from_the_grain_eV": -0.332, "k_mesh": [6, 6, 2], "energy_eV": -59601.3000946263, "stress_GPa": [[0.3456, -0.0, -0.0], [-0.0, 0.1171, 0.0196], [-0.0, 0.0196, -0.6733]], "total_site_moment_bohr_magnetons": 0.0, "start_made_by": "relaxation in the learned potential PET-OMat", "start_angstrom": {"symbols": ["Al", "Al", "Al", "Al", "Al", "Al", "Al", "Al", "Al", "Al", "Al", "Al", "Al", "Al", "Al", "Al", "Al", "Al", "Al", "Al", "Al", "Al", "Al", "Al", "Al", "Al", "Al", "Al", "Al", "Al", "Al", "Al", "Cd", "Al", "Al", "Al", "Al", "Al", "Al", "Al", "Al", "Al", "Al", "Al", "Al", "Al", "Al", "Al", "Al", "Al", "Al", "Al", "Al", "Al", "Al", "Al", "Al", "Al", "Al", "Al", "Al", "Al", "Al", "Al", "Al", "Al", "Al", "Al", "Al", "Al", "Al", "Al", "Al", "Al", "Al", "Al", "Al", "Al", "Al", "Al", "Al", "Al", "Al", "Al", "Al", "Al", "Al", "Al", "Al", "Al", "Al", "Al", "Al", "Al", "Al", "Al"], "cell": [[8.470856, 0.0, 0.0], [0.0, 8.470856, 0.0], [0.0, -1.976533, 22.169873]], "positions": [[0.662067, 6.223234, 17.34317], [2.089965, 0.258965, 16.802177], [0.697732, 1.928295, 18.610357], [2.087419, 4.338389, 19.132298], [0.69925, -1.706966, 19.944165], [2.111679, 0.584861, 20.566773], [0.687381, 2.948282, 21.208155], [2.096215, 5.278549, 21.821159], [0.698051, 1.15604, 0.447672], [2.105783, 3.480164, 1.041232], [0.693176, 5.869637, 1.667519], [2.106925, 8.151184, 2.308161], [0.698371, 2.105608, 3.205147], [2.109975, 4.534638, 3.602716], [0.697619, 6.316468, 5.315719], [2.108804, 0.264128, 4.875417], [0.689449, 2.623178, 16.026136], [2.088058, 4.894462, 15.337158], [0.698549, -1.180454, 14.755714], [2.107175, 1.147395, 14.101709], [0.691458, 3.490754, 13.357351], [2.108017, 5.859179, 12.746215], [0.698098, -0.262429, 12.092288], [2.107537, 2.072015, 11.421727], [0.69638, 4.453953, 10.74481], [2.108283, 6.794578, 10.088337], [0.697238, 0.669352, 9.414689], [2.109243, 3.026968, 8.80881], [0.697492, 5.390475, 8.074842], [2.109685, 7.704403, 7.434047], [0.697627, 1.630595, 6.791261], [2.109468, 3.924071, 6.177208], [3.521544, 6.23585, 17.400255], [4.953123, 0.258965, 16.802177], [3.521544, 1.947484, 18.601359], [4.955669, 4.338389, 19.132298], [3.521544, -1.713771, 20.048841], [4.931409, 0.584861, 20.566773], [3.521544, 2.952715, 21.210379], [4.946872, 5.278549, 21.821159], [3.521544, 1.169375, 0.481616], [4.937305, 3.480164, 1.041232], [3.521544, 5.869658, 1.661993], [4.936163, 8.151184, 2.308161], [3.521544, 2.109729, 3.217894], [4.933113, 4.534638, 3.602716], [3.521544, 6.316741, 5.316676], [4.934284, 0.264128, 4.875417], [3.521544, 2.627134, 16.006967], [4.955029, 4.894462, 15.337158], [3.521544, -1.174514, 14.713522], [4.935913, 1.147395, 14.101709], [3.521544, 3.49342, 13.354182], [4.93507, 5.859179, 12.746215], [3.521544, -0.256783, 12.076466], [4.935551, 2.072015, 11.421727], [3.521544, 4.454427, 10.743548], [4.934805, 6.794578, 10.088337], [3.521544, 0.671173, 9.412184], [4.933845, 3.026968, 8.80881], [3.521544, 5.390332, 8.07507], [4.933403, 7.704403, 7.434047], [3.521544, 1.631374, 6.78994], [4.93362, 3.924071, 6.177208], [6.381021, 6.223234, 17.34317], [7.756972, 0.180604, 16.873454], [6.345356, 1.928295, 18.610357], [7.756972, 4.355284, 19.024534], [6.343838, -1.706966, 19.944165], [7.756972, 0.577062, 20.565363], [6.355707, 2.948282, 21.208155], [7.756972, 5.285644, 21.790284], [6.345036, 1.15604, 0.447672], [7.756972, 3.47414, 1.045689], [6.349911, 5.869637, 1.667519], [7.756972, 8.155819, 2.299328], [6.344716, 2.105608, 3.205147], [7.756972, 4.530393, 3.606053], [6.345469, 6.316468, 5.315719], [7.756972, 0.263685, 4.873152], [6.353638, 2.623178, 16.026136], [7.756972, 4.900034, 15.375525], [6.344539, -1.180454, 14.755714], [7.756972, 1.139343, 14.115813], [6.35163, 3.490754, 13.357351], [7.756972, 5.86012, 12.758235], [6.34499, -0.262429, 12.092288], [7.756972, 2.067867, 11.423745], [6.346707, 4.453953, 10.74481], [7.756972, 6.793641, 10.09217], [6.34585, 0.669352, 9.414689], [7.756972, 3.02627, 8.809225], [6.345596, 5.390475, 8.074842], [7.756972, 7.704433, 7.433914], [6.34546, 1.630595, 6.791261], [7.756972, 3.923385, 6.179458]]}, "relaxed_by_dft_angstrom": {"symbols": ["Al", "Al", "Al", "Al", "Al", "Al", "Al", "Al", "Al", "Al", "Al", "Al", "Al", "Al", "Al", "Al", "Al", "Al", "Al", "Al", "Al", "Al", "Al", "Al", "Al", "Al", "Al", "Al", "Al", "Al", "Al", "Al", "Cd", "Al", "Al", "Al", "Al", "Al", "Al", "Al", "Al", "Al", "Al", "Al", "Al", "Al", "Al", "Al", "Al", "Al", "Al", "Al", "Al", "Al", "Al", "Al", "Al", "Al", "Al", "Al", "Al", "Al", "Al", "Al", "Al", "Al", "Al", "Al", "Al", "Al", "Al", "Al", "Al", "Al", "Al", "Al", "Al", "Al", "Al", "Al", "Al", "Al", "Al", "Al", "Al", "Al", "Al", "Al", "Al", "Al", "Al", "Al", "Al", "Al", "Al", "Al"], "cell": [[8.470856, 0.0, 0.0], [0.0, 8.470856, 0.0], [0.0, -1.976533, 22.169873]], "positions": [[0.665186, 6.244407, 17.343115], [2.094162, 0.247182, 16.823336], [0.695483, 1.930697, 18.613447], [2.091359, 4.333424, 19.099319], [0.696685, -1.711582, 19.950377], [2.111989, 0.576833, 20.564479], [0.692719, 2.952601, 21.205054], [2.102913, 5.27993, 21.808566], [0.699647, 1.160178, 0.450768], [2.109384, 3.484457, 1.038528], [0.695766, 5.866464, 1.664123], [2.108979, 8.147615, 2.301968], [0.699204, 2.102894, 3.194192], [2.109634, 4.535792, 3.605302], [0.698787, 6.318822, 5.324988], [2.110131, 0.266768, 4.869763], [0.694477, 2.617422, 16.028393], [2.089806, 4.891965, 15.355612], [0.696096, -1.180314, 14.745703], [2.109081, 1.144909, 14.102703], [0.694828, 3.495376, 13.365453], [2.109029, 5.859894, 12.754013], [0.69878, -0.262807, 12.089309], [2.109748, 2.07618, 11.426205], [0.698037, 4.454043, 10.748916], [2.109794, 6.792164, 10.08921], [0.698105, 0.669124, 9.417641], [2.109586, 3.0275, 8.810782], [0.697629, 5.391428, 8.076226], [2.1093, 7.705735, 7.434623], [0.697234, 1.628723, 6.791372], [2.11029, 3.92205, 6.179565], [3.521544, 6.226716, 17.391037], [4.948926, 0.247182, 16.823336], [3.521544, 1.941748, 18.605359], [4.951728, 4.333424, 19.099319], [3.521544, -1.715201, 20.018261], [4.931098, 0.576833, 20.564479], [3.521544, 2.955392, 21.206508], [4.940174, 5.27993, 21.808566], [3.521544, 1.16656, 0.47321], [4.933704, 3.484457, 1.038528], [3.521544, 5.86744, 1.663489], [4.934109, 8.147615, 2.301968], [3.521544, 2.108478, 3.207605], [4.933453, 4.535792, 3.605302], [3.521544, 6.318537, 5.32381], [4.932957, 0.266768, 4.869763], [3.521544, 2.617784, 16.015613], [4.953282, 4.891965, 15.355612], [3.521544, -1.174582, 14.720332], [4.934006, 1.144909, 14.102703], [3.521544, 3.500338, 13.363438], [4.934059, 5.859894, 12.754013], [3.521544, -0.259291, 12.077916], [4.93334, 2.07618, 11.426205], [3.521544, 4.45782, 10.74761], [4.933294, 6.792164, 10.08921], [3.521544, 0.670134, 9.41505], [4.933502, 3.0275, 8.810782], [3.521544, 5.389881, 8.075098], [4.933787, 7.705735, 7.434623], [3.521544, 1.629073, 6.789742], [4.932798, 3.92205, 6.179565], [6.377902, 6.244407, 17.343115], [7.756972, 0.198973, 16.854563], [6.347604, 1.930697, 18.613447], [7.756972, 4.358755, 19.028196], [6.346403, -1.711582, 19.950377], [7.756972, 0.575634, 20.572067], [6.350368, 2.952601, 21.205054], [7.756972, 5.283335, 21.794059], [6.343441, 1.160178, 0.450768], [7.756972, 3.480337, 1.038422], [6.347322, 5.866464, 1.664123], [7.756972, 8.150922, 2.291251], [6.343884, 2.102894, 3.194192], [7.756972, 4.531416, 3.605095], [6.3443, 6.318822, 5.324988], [7.756972, 0.265596, 4.865234], [6.348611, 2.617422, 16.028393], [7.756972, 4.898126, 15.388624], [6.346991, -1.180314, 14.745703], [7.756972, 1.140726, 14.113408], [6.348259, 3.495376, 13.365453], [7.756972, 5.8576, 12.761163], [6.344308, -0.262807, 12.089309], [7.756972, 2.070446, 11.431195], [6.345051, 4.454043, 10.748916], [7.756972, 6.791129, 10.092518], [6.344983, 0.669124, 9.417641], [7.756972, 3.027489, 8.813365], [6.345458, 5.391428, 8.076226], [7.756972, 7.707241, 7.433665], [6.345854, 1.628723, 6.791372], [7.756972, 3.923713, 6.182106]]}}, {"cell": "Σ9(221) tilt boundary with one Cd", "site": "in place of one Al, with the grains slid, 10 neighbours at 2.69–3.02 Å and the next at 3.67", "energy_from_the_grain_eV": -0.257, "k_mesh": [6, 6, 2], "energy_eV": -59601.231483200376, "stress_GPa": [[0.3613, -0.0, -0.0], [-0.0, 0.1454, -0.0357], [-0.0, -0.0357, -0.5394]], "total_site_moment_bohr_magnetons": 0.0, "start_made_by": "relaxation in the learned potential PET-OMat", "start_angstrom": {"symbols": ["Al", "Al", "Al", "Al", "Al", "Al", "Al", "Al", "Al", "Al", "Al", "Al", "Al", "Al", "Al", "Al", "Al", "Al", "Al", "Al", "Al", "Al", "Al", "Al", "Al", "Al", "Al", "Al", "Al", "Cd", "Al", "Al", "Al", "Al", "Al", "Al", "Al", "Al", "Al", "Al", "Al", "Al", "Al", "Al", "Al", "Al", "Al", "Al", "Al", "Al", "Al", "Al", "Al", "Al", "Al", "Al", "Al", "Al", "Al", "Al", "Al", "Al", "Al", "Al", "Al", "Al", "Al", "Al", "Al", "Al", "Al", "Al", "Al", "Al", "Al", "Al", "Al", "Al", "Al", "Al", "Al", "Al", "Al", "Al", "Al", "Al", "Al", "Al", "Al", "Al", "Al", "Al", "Al", "Al", "Al", "Al"], "cell": [[8.470856, 0.0, 0.0], [0.0, 8.470856, 0.0], [0.0, -1.976533, 22.169873]], "positions": [[0.697969, 6.673937, 17.433476], [2.109735, 0.482817, 16.758243], [0.698247, 1.840077, 18.706302], [2.109735, 4.271495, 18.352861], [0.69638, -2.387212, 20.009808], [2.109735, 0.049209, 20.384335], [0.695994, 2.439364, 21.285895], [2.109735, 4.709945, 21.926513], [0.69616, 0.618615, 0.383969], [2.109735, 2.944345, 0.987321], [0.699069, 5.292262, 1.80567], [2.109735, 7.635249, 2.350007], [0.682223, 1.59028, 2.979812], [2.109735, 3.84172, 3.692825], [0.701307, 6.252035, 4.587145], [2.109735, 0.234537, 4.869764], [0.696907, 2.908069, 16.159797], [2.109735, 5.226697, 15.530363], [0.69609, -0.903716, 14.772252], [2.109735, 1.471211, 14.173111], [0.696621, 3.814508, 13.520987], [2.109735, 6.137195, 12.854797], [0.696855, 0.078659, 12.168715], [2.109735, 2.412968, 11.506397], [0.699064, 4.723949, 10.838067], [2.109735, 7.099537, 10.272907], [0.681719, 1.024379, 9.49332], [2.109735, 3.28662, 8.795868], [0.665343, 5.678723, 8.270109], [2.109735, 7.962338, 7.470381], [0.690194, 2.02113, 6.578801], [2.109735, 4.462001, 6.267225], [3.5215, 6.673937, 17.433476], [4.933921, 0.482355, 16.759072], [3.521222, 1.840077, 18.706302], [4.933709, 4.272114, 18.351548], [3.523089, -2.387212, 20.009808], [4.934608, 0.049931, 20.380736], [3.523475, 2.439364, 21.285895], [4.931726, 4.715656, 21.941015], [3.523309, 0.618615, 0.383969], [4.939095, 2.944721, 0.982364], [3.5204, 5.292262, 1.80567], [4.932745, 7.636807, 2.379677], [3.537246, 1.59028, 2.979812], [4.936938, 3.856351, 3.682494], [3.518162, 6.252035, 4.587145], [4.927515, 0.193452, 4.959476], [3.522562, 2.908069, 16.159797], [4.934102, 5.228588, 15.526297], [3.523379, -0.903716, 14.772252], [4.935453, 1.470923, 14.17148], [3.522848, 3.814508, 13.520987], [4.932144, 6.142916, 12.834114], [3.522614, 0.078659, 12.168715], [4.937479, 2.417868, 11.507792], [3.520405, 4.723949, 10.838067], [4.928836, 7.119877, 10.233521], [3.53775, 1.024379, 9.49332], [4.942239, 3.298359, 8.803191], [3.554126, 5.678723, 8.270109], [4.969387, 8.045747, 7.565319], [3.529275, 2.02113, 6.578801], [4.937372, 4.445188, 6.256151], [6.345163, 6.673899, 17.436009], [7.756404, 0.482355, 16.759072], [6.345163, 1.840992, 18.705848], [7.756616, 4.272114, 18.351548], [6.345163, -2.388037, 20.014769], [7.755717, 0.049931, 20.380736], [6.345163, 2.446225, 21.283826], [7.758599, 4.715656, 21.941015], [6.345163, 0.616357, 0.39687], [7.75123, 2.944721, 0.982364], [6.345163, 5.301097, 1.808792], [7.75758, 7.636807, 2.379677], [6.345163, 1.577482, 3.015084], [7.753387, 3.856351, 3.682494], [6.345163, 6.25573, 4.625557], [7.76281, 0.193452, 4.959476], [6.345163, 2.909086, 16.159182], [7.756223, 5.228588, 15.526297], [6.345163, -0.905581, 14.770467], [7.754872, 1.470923, 14.17148], [6.345163, 3.820543, 13.515612], [7.758181, 6.142916, 12.834114], [6.345163, 0.074393, 12.161768], [7.752846, 2.417868, 11.507792], [6.345163, 4.741158, 10.817038], [7.761489, 7.119877, 10.233521], [6.345163, 1.015462, 9.4825], [7.748086, 3.298359, 8.803191], [6.345163, 5.74652, 8.220191], [7.720938, 8.045747, 7.565319], [6.345163, 1.977072, 6.641866], [7.752953, 4.445188, 6.256151]]}, "relaxed_by_dft_angstrom": {"symbols": ["Al", "Al", "Al", "Al", "Al", "Al", "Al", "Al", "Al", "Al", "Al", "Al", "Al", "Al", "Al", "Al", "Al", "Al", "Al", "Al", "Al", "Al", "Al", "Al", "Al", "Al", "Al", "Al", "Al", "Cd", "Al", "Al", "Al", "Al", "Al", "Al", "Al", "Al", "Al", "Al", "Al", "Al", "Al", "Al", "Al", "Al", "Al", "Al", "Al", "Al", "Al", "Al", "Al", "Al", "Al", "Al", "Al", "Al", "Al", "Al", "Al", "Al", "Al", "Al", "Al", "Al", "Al", "Al", "Al", "Al", "Al", "Al", "Al", "Al", "Al", "Al", "Al", "Al", "Al", "Al", "Al", "Al", "Al", "Al", "Al", "Al", "Al", "Al", "Al", "Al", "Al", "Al", "Al", "Al", "Al", "Al"], "cell": [[8.470856, 0.0, 0.0], [0.0, 8.470856, 0.0], [0.0, -1.976533, 22.169873]], "positions": [[0.697438, 6.675871, 17.414579], [2.109735, 0.499081, 16.806882], [0.698375, 1.862392, 18.724658], [2.109735, 4.281195, 18.277689], [0.698229, -2.404739, 19.992357], [2.109735, 0.021665, 20.393564], [0.697669, 2.444453, 21.298777], [2.109735, 4.724383, 21.930315], [0.697484, 0.621449, 0.38458], [2.109735, 2.947699, 0.974655], [0.698218, 5.311374, 1.80497], [2.109735, 7.638977, 2.380771], [0.68553, 1.563217, 3.002751], [2.109735, 3.83331, 3.662404], [0.700785, 6.265865, 4.541509], [2.109735, 0.260286, 4.906495], [0.696879, 2.894756, 16.160426], [2.109735, 5.210607, 15.518095], [0.697116, -0.893648, 14.783624], [2.109735, 1.462086, 14.178973], [0.697978, 3.81085, 13.503548], [2.109735, 6.150937, 12.852298], [0.697471, 0.065295, 12.166499], [2.109735, 2.403393, 11.507673], [0.698895, 4.74584, 10.837234], [2.109735, 7.106303, 10.248279], [0.686416, 1.017665, 9.497652], [2.109735, 3.313961, 8.823962], [0.671164, 5.678051, 8.237851], [2.109735, 7.953281, 7.476939], [0.686552, 2.018265, 6.663035], [2.109735, 4.432101, 6.249652], [3.522032, 6.675871, 17.414579], [4.933905, 0.498323, 16.807718], [3.521094, 1.862392, 18.724658], [4.933499, 4.282622, 18.276597], [3.521241, -2.404739, 19.992357], [4.933944, 0.021726, 20.392146], [3.5218, 2.444453, 21.298777], [4.932145, 4.726997, 21.93687], [3.521985, 0.621449, 0.38458], [4.935717, 2.948239, 0.972668], [3.521252, 5.311374, 1.80497], [4.934146, 7.638545, 2.396316], [3.533939, 1.563217, 3.002751], [4.933781, 3.841847, 3.661501], [3.518684, 6.265865, 4.541509], [4.932399, 0.216347, 4.975739], [3.522591, 2.894756, 16.160426], [4.933431, 5.211157, 15.515791], [3.522353, -0.893648, 14.783624], [4.933843, 1.463784, 14.177934], [3.521491, 3.81085, 13.503548], [4.93233, 6.154589, 12.839967], [3.521999, 0.065295, 12.166499], [4.934441, 2.405767, 11.505562], [3.520574, 4.74584, 10.837234], [4.933175, 7.118936, 10.220434], [3.533053, 1.017665, 9.497652], [4.939745, 3.319068, 8.828753], [3.548306, 5.678051, 8.237851], [4.969255, 8.031109, 7.567481], [3.532917, 2.018265, 6.663035], [4.934698, 4.428971, 6.245441], [6.345163, 6.672967, 17.413606], [7.756421, 0.498323, 16.807718], [6.345163, 1.864537, 18.724642], [7.756826, 4.282622, 18.276597], [6.345163, -2.404698, 19.994321], [7.756381, 0.021726, 20.392146], [6.345163, 2.447675, 21.298943], [7.758181, 4.726997, 21.93687], [6.345163, 0.621128, 0.391439], [7.754608, 2.948239, 0.972668], [6.345163, 5.309617, 1.804765], [7.756179, 7.638545, 2.396316], [6.345163, 1.555348, 3.028591], [7.756544, 3.841847, 3.661501], [6.345163, 6.260428, 4.564464], [7.757927, 0.216347, 4.975739], [6.345163, 2.89569, 16.159579], [7.756895, 5.211157, 15.515791], [6.345163, -0.89376, 14.781435], [7.756483, 1.463784, 14.177934], [6.345163, 3.81546, 13.499776], [7.757996, 6.154589, 12.839967], [6.345163, 0.06481, 12.161048], [7.755884, 2.405767, 11.505562], [6.345163, 4.756022, 10.824105], [7.75715, 7.118936, 10.220434], [6.345163, 1.014675, 9.488038], [7.75058, 3.319068, 8.828753], [6.345163, 5.729445, 8.205595], [7.72107, 8.031109, 7.567481], [6.345163, 1.983532, 6.706111], [7.755627, 4.428971, 6.245441]]}}, {"cell": "clean Σ5(100) twist boundary", "dft_version": "0.2.0", "k_mesh": [6, 6, 3], "energy_eV": -54036.166328164334, "stress_GPa": [[-0.0822, -0.0, -0.0], [-0.0, -0.0822, -0.0], [-0.0, -0.0, 0.0607]], "total_site_moment_bohr_magnetons": 0.0, "start_made_by": "relaxation in the learned potential PET-OMat", "start_angstrom": {"symbols": ["Al", "Al", "Al", "Al", "Al", "Al", "Al", "Al", "Al", "Al", "Al", "Al", "Al", "Al", "Al", "Al", "Al", "Al", "Al", "Al", "Al", "Al", "Al", "Al", "Al", "Al", "Al", "Al", "Al", "Al", "Al", "Al", "Al", "Al", "Al", "Al", "Al", "Al", "Al", "Al", "Al", "Al", "Al", "Al", "Al", "Al", "Al", "Al", "Al", "Al", "Al", "Al", "Al", "Al", "Al", "Al", "Al", "Al", "Al", "Al", "Al", "Al", "Al", "Al", "Al", "Al", "Al", "Al", "Al", "Al", "Al", "Al", "Al", "Al", "Al", "Al", "Al", "Al", "Al", "Al", "Al", "Al", "Al", "Al", "Al", "Al", "Al", "Al", "Al", "Al", "Al", "Al", "Al", "Al", "Al", "Al", "Al", "Al", "Al", "Al"], "cell": [[8.470856, -2.823619, 0.0], [2.823619, 8.470856, 0.0], [0.0, 0.0, 20.58118]], "positions": [[8.517348, 2.844556, 16.66995], [2.781932, 2.82742, 16.66995], [2.834589, 5.615518, 16.66995], [8.473259, -2.81125, 16.311256], [8.464691, 0.056458, 16.66995], [9.920621, 4.264508, 18.564726], [4.254542, 4.212245, 18.564726], [7.044739, 1.459731, 18.564726], [1.37866, 1.407468, 18.564726], [9.885069, 1.424179, 18.669781], [8.473259, -2.81125, 0.010575], [8.441166, 0.01329, 0.010575], [8.47418, 2.868081, 0.010575], [2.8251, 2.803895, 0.010575], [2.858114, 5.658686, 0.010575], [1.37866, 1.407468, 2.037605], [9.885069, 1.424179, 1.93255], [9.920621, 4.264508, 2.037605], [4.254542, 4.212245, 2.037605], [7.044739, 1.459731, 2.037605], [2.781932, 2.82742, 3.932381], [2.834589, 5.615518, 3.932381], [5.64964, 2.835988, 4.291075], [8.464691, 0.056458, 3.932381], [8.517348, 2.844556, 3.932381], [3.141691, 6.536823, 14.222971], [8.15759, -0.864847, 14.222971], [7.596043, 3.151658, 14.222971], [9.885069, 1.424179, 14.581665], [3.703238, 2.520319, 14.222971], [7.943236, 1.160232, 12.328196], [1.678159, 2.305965, 12.328196], [9.621122, 3.366012, 12.328196], [3.356045, 4.511744, 12.328196], [5.64964, 2.835988, 12.22314], [9.885069, 1.424179, 10.301166], [3.654588, 2.527399, 10.301166], [3.13461, 6.488174, 10.301166], [8.16467, -0.816198, 10.301166], [7.644692, 3.144577, 10.301166], [3.356045, 4.511744, 8.274135], [8.473259, -2.81125, 8.379191], [7.943236, 1.160232, 8.274135], [1.678159, 2.305965, 8.274135], [9.621122, 3.366012, 8.274135], [8.15759, -0.864847, 6.37936], [7.596043, 3.151658, 6.37936], [9.885069, 1.424179, 6.020666], [3.703238, 2.520319, 6.37936], [3.141691, 6.536823, 6.37936], [2.870111, 0.020937, 16.66995], [8.42917, 5.651039, 16.66995], [5.658208, -0.03172, 16.66995], [5.64964, 2.835988, 16.311256], [5.641073, 5.703696, 16.66995], [4.273384, 1.44089, 18.564726], [7.078161, -1.434993, 18.564726], [4.22112, 7.106969, 18.564726], [7.025897, 4.231086, 18.564726], [4.237831, -1.39944, 18.669781], [5.64964, 2.835988, 0.010575], [5.617548, 5.660528, 0.010575], [2.826943, 0.044462, 0.010575], [8.472338, 5.627514, 0.010575], [5.681733, 0.011448, 0.010575], [7.025897, 4.231086, 2.037605], [4.237831, -1.39944, 1.93255], [4.273384, 1.44089, 2.037605], [7.078161, -1.434993, 2.037605], [4.22112, 7.106969, 2.037605], [8.42917, 5.651039, 3.932381], [5.658208, -0.03172, 3.932381], [0.002403, 0.012369, 4.291075], [5.641073, 5.703696, 3.932381], [2.870111, 0.020937, 3.932381], [5.96531, 0.889586, 14.222971], [5.333971, 4.782391, 14.222971], [1.948805, 0.328039, 14.222971], [4.237831, -1.39944, 14.581665], [9.350475, 5.343937, 14.222971], [5.119617, 6.80747, 12.328196], [7.325396, 5.129583, 12.328196], [3.973885, 0.542393, 12.328196], [6.179664, -1.135494, 12.328196], [0.002403, 0.012369, 12.22314], [4.237831, -1.39944, 10.301166], [9.301826, 5.351018, 10.301166], [5.958229, 0.840936, 10.301166], [5.341052, 4.83104, 10.301166], [1.997455, 0.320958, 10.301166], [6.179664, -1.135494, 8.274135], [5.64964, 2.835988, 8.379191], [5.119617, 6.80747, 8.274135], [7.325396, 5.129583, 8.274135], [3.973885, 0.542393, 8.274135], [5.333971, 4.782391, 6.37936], [1.948805, 0.328039, 6.37936], [4.237831, -1.39944, 6.020666], [9.350475, 5.343937, 6.37936], [5.96531, 0.889586, 6.37936]]}, "relaxed_by_dft_angstrom": {"symbols": ["Al", "Al", "Al", "Al", "Al", "Al", "Al", "Al", "Al", "Al", "Al", "Al", "Al", "Al", "Al", "Al", "Al", "Al", "Al", "Al", "Al", "Al", "Al", "Al", "Al", "Al", "Al", "Al", "Al", "Al", "Al", "Al", "Al", "Al", "Al", "Al", "Al", "Al", "Al", "Al", "Al", "Al", "Al", "Al", "Al", "Al", "Al", "Al", "Al", "Al", "Al", "Al", "Al", "Al", "Al", "Al", "Al", "Al", "Al", "Al", "Al", "Al", "Al", "Al", "Al", "Al", "Al", "Al", "Al", "Al", "Al", "Al", "Al", "Al", "Al", "Al", "Al", "Al", "Al", "Al", "Al", "Al", "Al", "Al", "Al", "Al", "Al", "Al", "Al", "Al", "Al", "Al", "Al", "Al", "Al", "Al", "Al", "Al", "Al", "Al"], "cell": [[8.470856, -2.823619, 0.0], [2.823619, 8.470856, 0.0], [0.0, 0.0, 20.58118]], "positions": [[8.516892, 2.835387, 16.662314], [2.782389, 2.836589, 16.662314], [2.825421, 5.615974, 16.662314], [8.473259, -2.811249, 16.359196], [8.47386, 0.056002, 16.662314], [9.909725, 4.260943, 18.573908], [4.250977, 4.223141, 18.573908], [7.048304, 1.448835, 18.573908], [1.389556, 1.411033, 18.573908], [9.885068, 1.424179, 18.658242], [8.473259, -2.811249, 0.010576], [8.453695, 0.012795, 0.010576], [8.473685, 2.855552, 0.010576], [2.825596, 2.816424, 0.010576], [2.845586, 5.659181, 0.010576], [1.389556, 1.411033, 2.028423], [9.885068, 1.424179, 1.944089], [9.909725, 4.260943, 2.028423], [4.250977, 4.223141, 2.028423], [7.048304, 1.448835, 2.028423], [2.782389, 2.836589, 3.940017], [2.825421, 5.615974, 3.940017], [5.64964, 2.835988, 4.243135], [8.47386, 0.056002, 3.940017], [8.516892, 2.835387, 3.940017], [3.134082, 6.541959, 14.230607], [8.165199, -0.869983, 14.230607], [7.590907, 3.144048, 14.230607], [9.885068, 1.424179, 14.533725], [3.708374, 2.527928, 14.230607], [7.933846, 1.153654, 12.319013], [1.684737, 2.296575, 12.319013], [9.614544, 3.375401, 12.319013], [3.365435, 4.518322, 12.319013], [5.64964, 2.835988, 12.234679], [9.885068, 1.424179, 10.301166], [3.66171, 2.53772, 10.301166], [3.12429, 6.495295, 10.301166], [8.174991, -0.823319, 10.301166], [7.637571, 3.134256, 10.301166], [3.365435, 4.518322, 8.283318], [8.473259, -2.811249, 8.367652], [7.933846, 1.153654, 8.283318], [1.684737, 2.296575, 8.283318], [9.614544, 3.375401, 8.283318], [8.165199, -0.869983, 6.371724], [7.590907, 3.144048, 6.371724], [9.885068, 1.424179, 6.068606], [3.708374, 2.527928, 6.371724], [3.134082, 6.541959, 6.371724], [2.869654, 0.011768, 16.662314], [8.429627, 5.660208, 16.662314], [5.649039, -0.031263, 16.662314], [5.64964, 2.835988, 16.359196], [5.650242, 5.703239, 16.662314], [4.262487, 1.437325, 18.573908], [7.074596, -1.424096, 18.573908], [4.224685, 7.096072, 18.573908], [7.036793, 4.234651, 18.573908], [4.237831, -1.39944, 18.658242], [5.64964, 2.835988, 0.010576], [5.630077, 5.660033, 0.010576], [2.826447, 0.031933, 0.010576], [8.472833, 5.640043, 0.010576], [5.669204, 0.011943, 0.010576], [7.036793, 4.234651, 2.028423], [4.237831, -1.39944, 1.944089], [4.262487, 1.437325, 2.028423], [7.074596, -1.424096, 2.028423], [4.224685, 7.096072, 2.028423], [8.429627, 5.660208, 3.940017], [5.649039, -0.031263, 3.940017], [0.002403, 0.01237, 4.243135], [5.650242, 5.703239, 3.940017], [2.869654, 0.011768, 3.940017], [5.957701, 0.894722, 14.230607], [5.34158, 4.777254, 14.230607], [1.943669, 0.32043, 14.230607], [4.237831, -1.39944, 14.533725], [9.355611, 5.351546, 14.230607], [5.110227, 6.800892, 12.319013], [7.331974, 5.120194, 12.319013], [3.967307, 0.551783, 12.319013], [6.189053, -1.128916, 12.319013], [0.002403, 0.01237, 12.234679], [4.237831, -1.39944, 10.301166], [9.308947, 5.361338, 10.301166], [5.947909, 0.848057, 10.301166], [5.351372, 4.823919, 10.301166], [1.990334, 0.310638, 10.301166], [6.189053, -1.128916, 8.283318], [5.64964, 2.835988, 8.367652], [5.110227, 6.800892, 8.283318], [7.331974, 5.120194, 8.283318], [3.967307, 0.551783, 8.283318], [5.34158, 4.777254, 6.371724], [1.943669, 0.32043, 6.371724], [4.237831, -1.39944, 6.068606], [9.355611, 5.351546, 6.371724], [5.957701, 0.894722, 6.371724]]}}, {"cell": "Σ5(100) twist boundary with one Cd", "site": "in place of one Al, 0.0 Å from site 2, 12 neighbours at 2.94–3.02 Å and the next at 3.96", "energy_from_the_grain_eV": -0.339, "k_mesh": [6, 6, 3], "energy_eV": -61763.530650387795, "stress_GPa": [[-0.4355, -0.0, 0.0], [-0.0, -0.4355, 0.0], [0.0, 0.0, -0.2525]], "total_site_moment_bohr_magnetons": 0.0, "start_made_by": "relaxation in the learned potential PET-OMat", "start_angstrom": {"symbols": ["Al", "Al", "Al", "Al", "Al", "Al", "Al", "Al", "Al", "Al", "Al", "Al", "Al", "Al", "Al", "Al", "Al", "Al", "Al", "Al", "Al", "Al", "Al", "Al", "Al", "Al", "Al", "Al", "Al", "Al", "Al", "Al", "Al", "Al", "Al", "Al", "Al", "Al", "Al", "Al", "Al", "Al", "Al", "Al", "Al", "Al", "Al", "Al", "Al", "Al", "Al", "Al", "Al", "Al", "Al", "Al", "Al", "Al", "Al", "Al", "Al", "Al", "Al", "Al", "Al", "Al", "Al", "Al", "Al", "Al", "Al", "Al", "Cd", "Al", "Al", "Al", "Al", "Al", "Al", "Al", "Al", "Al", "Al", "Al", "Al", "Al", "Al", "Al", "Al", "Al", "Al", "Al", "Al", "Al", "Al", "Al", "Al", "Al", "Al", "Al"], "cell": [[8.470856, -2.823619, 0.0], [2.823619, 8.470856, 0.0], [0.0, 0.0, 20.58118]], "positions": [[8.52062, 2.839678, 16.661619], [2.780096, 2.839236, 16.661619], [2.826912, 5.618356, 16.66214], [8.473976, -2.807781, 16.362674], [8.473804, 0.060557, 16.66214], [9.912376, 4.264547, 18.572558], [4.252879, 4.225989, 18.566108], [7.047837, 1.452925, 18.566108], [1.388339, 1.414365, 18.572558], [9.885785, 1.427647, 18.652442], [8.473976, -2.807781, 0.01001], [8.451743, 0.019126, 0.001172], [8.471041, 2.85662, -0.002206], [2.829674, 2.822293, -0.002206], [2.848973, 5.659788, 0.001172], [1.408197, 1.432217, 2.005055], [9.885785, 1.427647, 1.934663], [9.892518, 4.246696, 2.005055], [4.246266, 4.214904, 2.021837], [7.05445, 1.464009, 2.021837], [2.78355, 2.813731, 3.944791], [2.820492, 5.55715, 3.948963], [5.650357, 2.839457, 4.242214], [8.480224, 0.121762, 3.948963], [8.517166, 2.865183, 3.944791], [3.134696, 6.547156, 14.235003], [8.16602, -0.868242, 14.235003], [7.59167, 3.148521, 14.236083], [9.885785, 1.427647, 14.533784], [3.709045, 2.530393, 14.236083], [7.936171, 1.155968, 12.329865], [1.6852, 2.297975, 12.325985], [9.615515, 3.380938, 12.325985], [3.364544, 4.522945, 12.329865], [5.650357, 2.839457, 12.246608], [9.885785, 1.427647, 10.318085], [3.663337, 2.537969, 10.321752], [3.12396, 6.501863, 10.305421], [8.176755, -0.82295, 10.305421], [7.637378, 3.140945, 10.321752], [3.37292, 4.50994, 8.311722], [8.473976, -2.807781, 8.357809], [7.927795, 1.168973, 8.311722], [1.68717, 2.30553, 8.299523], [9.613545, 3.373383, 8.299523], [8.163262, -0.822345, 6.410495], [7.586847, 3.140155, 6.382949], [9.885785, 1.427647, 6.085206], [3.713868, 2.538759, 6.382949], [3.137454, 6.501259, 6.410495], [2.871458, 0.01601, 16.66214], [8.429257, 5.662904, 16.66214], [5.650578, -0.030805, 16.661619], [5.650357, 2.839457, 16.361508], [5.650137, 5.709719, 16.661619], [4.263825, 1.441979, 18.566108], [7.075449, -1.422562, 18.572558], [4.225266, 7.101476, 18.572558], [7.036889, 4.236935, 18.566108], [4.238548, -1.395971, 18.652442], [5.650357, 2.839457, 0.00033], [5.633194, 5.660142, -0.002206], [2.830027, 0.038071, 0.001172], [8.470688, 5.640842, 0.001172], [5.667521, 0.018772, -0.002206], [7.025804, 4.243548, 2.021837], [4.238548, -1.395971, 1.934663], [4.27491, 1.435366, 2.021837], [7.057597, -1.402703, 2.005055], [4.243118, 7.081617, 2.005055], [8.368052, 5.669323, 3.948963], [5.676083, -0.02735, 3.944791], [0.00312, 0.015838, 4.269036], [5.624632, 5.706264, 3.944791], [2.932663, 0.00959, 3.948963], [5.959421, 0.898144, 14.236083], [5.341294, 4.780769, 14.236083], [1.942659, 0.323795, 14.235003], [4.238548, -1.395971, 14.533784], [9.358055, 5.355118, 14.235003], [5.108875, 6.804614, 12.325985], [7.333846, 5.125271, 12.329865], [3.966869, 0.553644, 12.329865], [6.191839, -1.1257, 12.325985], [0.00312, 0.015838, 12.238253], [4.238548, -1.395971, 10.318085], [9.312763, 5.365853, 10.305421], [5.951847, 0.852436, 10.321752], [5.348868, 4.826478, 10.321752], [1.987952, 0.31306, 10.305421], [6.184284, -1.123731, 8.299523], [5.650357, 2.839457, 8.384748], [5.11643, 6.802644, 8.299523], [7.320841, 5.116895, 8.311722], [3.979874, 0.56202, 8.311722], [5.349659, 4.775947, 6.382949], [1.988555, 0.326553, 6.410495], [4.238548, -1.395971, 6.085206], [9.312159, 5.352361, 6.410495], [5.951056, 0.902967, 6.382949]]}, "relaxed_by_dft_angstrom": {"symbols": ["Al", "Al", "Al", "Al", "Al", "Al", "Al", "Al", "Al", "Al", "Al", "Al", "Al", "Al", "Al", "Al", "Al", "Al", "Al", "Al", "Al", "Al", "Al", "Al", "Al", "Al", "Al", "Al", "Al", "Al", "Al", "Al", "Al", "Al", "Al", "Al", "Al", "Al", "Al", "Al", "Al", "Al", "Al", "Al", "Al", "Al", "Al", "Al", "Al", "Al", "Al", "Al", "Al", "Al", "Al", "Al", "Al", "Al", "Al", "Al", "Al", "Al", "Al", "Al", "Al", "Al", "Al", "Al", "Al", "Al", "Al", "Al", "Cd", "Al", "Al", "Al", "Al", "Al", "Al", "Al", "Al", "Al", "Al", "Al", "Al", "Al", "Al", "Al", "Al", "Al", "Al", "Al", "Al", "Al", "Al", "Al", "Al", "Al", "Al", "Al"], "cell": [[8.470856, -2.823619, 0.0], [2.823619, 8.470856, 0.0], [0.0, 0.0, 20.58118]], "positions": [[8.520619, 2.839678, 16.661619], [2.780095, 2.839236, 16.661619], [2.826911, 5.618356, 16.66214], [8.473976, -2.807781, 16.362674], [8.473804, 0.060557, 16.66214], [9.912376, 4.264548, 18.572558], [4.252879, 4.225989, 18.566108], [7.047836, 1.452925, 18.566108], [1.388339, 1.414366, 18.572558], [9.885785, 1.427647, 18.652442], [8.473976, -2.807781, 0.01001], [8.451743, 0.019126, 0.001172], [8.471042, 2.85662, -0.002206], [2.829673, 2.822293, -0.002206], [2.848972, 5.659788, 0.001172], [1.408197, 1.432217, 2.005055], [9.885785, 1.427647, 1.934663], [9.892518, 4.246696, 2.005055], [4.246266, 4.214904, 2.021837], [7.054449, 1.46401, 2.021837], [2.78355, 2.813731, 3.944791], [2.820491, 5.557151, 3.948963], [5.650357, 2.839457, 4.242214], [8.480224, 0.121763, 3.948963], [8.517165, 2.865183, 3.944791], [3.134696, 6.547155, 14.235003], [8.166019, -0.868242, 14.235003], [7.59167, 3.148521, 14.236083], [9.885785, 1.427647, 14.533784], [3.709045, 2.530393, 14.236083], [7.936171, 1.155968, 12.329865], [1.6852, 2.297975, 12.325985], [9.615515, 3.380939, 12.325985], [3.364544, 4.522945, 12.329865], [5.650357, 2.839457, 12.246608], [9.885785, 1.427647, 10.318085], [3.663337, 2.537968, 10.321752], [3.12396, 6.501863, 10.305421], [8.176754, -0.822949, 10.305421], [7.637378, 3.140946, 10.321752], [3.37292, 4.50994, 8.311722], [8.473976, -2.807781, 8.357809], [7.927795, 1.168973, 8.311722], [1.68717, 2.30553, 8.299523], [9.613545, 3.373384, 8.299523], [8.163261, -0.822345, 6.410495], [7.586847, 3.140155, 6.382949], [9.885785, 1.427647, 6.085206], [3.713868, 2.538759, 6.382949], [3.137453, 6.501259, 6.410495], [2.871458, 0.01601, 16.66214], [8.429257, 5.662903, 16.66214], [5.650578, -0.030805, 16.661619], [5.650357, 2.839457, 16.361508], [5.650137, 5.709719, 16.661619], [4.263825, 1.441978, 18.566108], [7.075449, -1.422562, 18.572558], [4.225266, 7.101476, 18.572558], [7.036889, 4.236935, 18.566108], [4.238548, -1.395971, 18.652442], [5.650357, 2.839457, 0.00033], [5.633194, 5.660141, -0.002206], [2.830027, 0.038072, 0.001172], [8.470688, 5.640842, 0.001172], [5.667521, 0.018773, -0.002206], [7.025805, 4.243548, 2.021837], [4.238548, -1.395971, 1.934663], [4.27491, 1.435365, 2.021837], [7.057597, -1.402703, 2.005055], [4.243118, 7.081617, 2.005055], [8.368052, 5.669323, 3.948963], [5.676083, -0.027351, 3.944791], [0.00312, 0.015838, 4.269036], [5.624632, 5.706264, 3.944791], [2.932663, 0.009591, 3.948963], [5.959421, 0.898144, 14.236083], [5.341294, 4.780769, 14.236083], [1.942659, 0.323795, 14.235003], [4.238548, -1.395971, 14.533784], [9.358056, 5.355119, 14.235003], [5.108876, 6.804614, 12.325985], [7.333846, 5.12527, 12.329865], [3.966869, 0.553643, 12.329865], [6.191839, -1.1257, 12.325985], [0.00312, 0.015838, 12.238253], [4.238548, -1.395971, 10.318085], [9.312763, 5.365854, 10.305421], [5.951846, 0.852436, 10.321752], [5.348869, 4.826478, 10.321752], [1.987951, 0.31306, 10.305421], [6.184284, -1.123731, 8.299523], [5.650357, 2.839457, 8.384748], [5.116431, 6.802644, 8.299523], [7.320841, 5.116894, 8.311722], [3.979874, 0.562019, 8.311722], [5.349659, 4.775947, 6.382949], [1.988555, 0.326553, 6.410495], [4.238548, -1.395971, 6.085206], [9.312159, 5.352361, 6.410495], [5.951056, 0.902967, 6.382949]]}}, {"cell": "Σ5(100) twist boundary with one Cd", "site": "in place of one Al, 0.1 Å from site 1, with like sites only 2.62 Å apart, 10 neighbours at 2.64–2.94 Å and the next at 3.53", "energy_from_the_grain_eV": -0.302, "k_mesh": [6, 6, 3], "energy_eV": -61763.49429000108, "stress_GPa": [[-0.4451, 0.0007, 0.0183], [0.0007, -0.394, -0.0411], [0.0183, -0.0411, -0.2332]], "total_site_moment_bohr_magnetons": 0.0, "start_made_by": "relaxation in the learned potential PET-OMat", "start_angstrom": {"symbols": ["Al", "Al", "Al", "Al", "Al", "Al", "Al", "Al", "Al", "Al", "Al", "Al", "Al", "Al", "Al", "Al", "Al", "Al", "Al", "Al", "Al", "Al", "Al", "Al", "Al", "Al", "Al", "Al", "Al", "Al", "Al", "Al", "Al", "Al", "Al", "Al", "Al", "Al", "Al", "Al", "Al", "Al", "Al", "Al", "Al", "Al", "Cd", "Al", "Al", "Al", "Al", "Al", "Al", "Al", "Al", "Al", "Al", "Al", "Al", "Al", "Al", "Al", "Al", "Al", "Al", "Al", "Al", "Al", "Al", "Al", "Al", "Al", "Al", "Al", "Al", "Al", "Al", "Al", "Al", "Al", "Al", "Al", "Al", "Al", "Al", "Al", "Al", "Al", "Al", "Al", "Al", "Al", "Al", "Al", "Al", "Al", "Al", "Al", "Al", "Al"], "cell": [[8.470856, -2.823619, 0.0], [2.823619, 8.470856, 0.0], [0.0, 0.0, 20.58118]], "positions": [[8.530567, 2.825726, 16.664271], [2.793532, 2.825149, 16.669322], [2.845485, 5.604792, 16.65995], [8.474234, -2.815701, 16.368119], [8.495811, 0.047412, 16.676607], [9.928328, 4.246434, 18.572065], [4.270539, 4.209033, 18.57259], [7.06706, 1.435374, 18.573926], [1.408769, 1.394564, 18.576953], [9.907909, 1.413256, 18.658093], [8.49744, -2.824294, 0.006263], [8.478027, -0.005149, 0.005102], [8.499425, 2.835646, 0.009671], [2.854995, 2.788935, -0.003024], [2.874215, 5.645336, 0.001295], [1.415511, 1.381139, 2.021699], [9.932562, 1.392393, 1.91921], [9.957233, 4.248761, 2.017887], [4.270241, 4.201706, 2.016261], [7.062376, 1.414031, 2.013953], [2.796838, 2.80838, 3.932107], [2.876738, 5.598732, 3.961034], [5.594821, 2.791118, 4.174241], [8.508823, 0.026261, 3.928228], [8.573407, 2.781443, 3.837105], [3.11402, 6.562456, 14.238899], [8.143151, -0.847381, 14.247408], [7.578612, 3.169004, 14.245575], [9.877078, 1.43143, 14.539593], [3.699579, 2.55103, 14.23699], [7.914187, 1.181681, 12.333585], [1.665595, 2.321322, 12.340911], [9.594017, 3.398799, 12.327974], [3.347515, 4.543281, 12.332602], [5.632706, 2.867395, 12.245293], [9.86493, 1.448154, 10.320206], [3.635956, 2.56493, 10.323121], [3.107834, 6.525963, 10.326571], [8.156707, -0.794677, 10.334812], [7.610491, 3.166753, 10.312029], [3.331326, 4.542971, 8.298483], [8.462195, -2.761833, 8.395952], [7.90537, 1.169067, 8.329955], [1.675744, 2.319969, 8.296391], [9.604812, 3.426855, 8.331817], [8.16677, -0.797798, 6.391512], [7.60912, 3.191069, 6.266549], [9.953428, 1.381496, 6.051999], [3.715328, 2.523476, 6.38065], [3.06093, 6.588942, 6.396021], [2.885542, 0.001373, 16.665968], [8.440043, 5.648679, 16.669689], [5.672501, -0.043837, 16.6579], [5.651601, 2.833251, 16.366509], [5.670058, 5.695462, 16.675409], [4.284345, 1.420824, 18.567686], [7.093273, -1.439551, 18.573624], [4.242479, 7.083787, 18.573363], [7.055518, 4.218364, 18.578384], [4.259778, -1.412759, 18.658561], [5.670034, 2.814055, 0.006095], [5.65491, 5.64099, 0.009074], [2.849129, 0.00578, 0.005975], [8.497813, 5.620394, 0.010233], [5.691023, -0.009218, 0.003457], [7.063258, 4.208692, 2.013765], [4.269301, -1.417469, 1.943329], [4.274561, 1.401597, 2.019491], [7.099726, -1.437314, 2.023681], [4.257166, 7.069652, 2.030144], [8.469161, 5.634626, 3.933631], [5.677504, -0.056017, 3.953491], [0.009324, 0.00396, 4.250079], [5.698432, 5.668682, 3.919949], [2.884258, -0.017936, 3.950187], [5.939271, 0.918835, 14.237787], [5.32279, 4.798771, 14.24475], [1.92931, 0.344629, 14.251258], [4.229536, -1.392597, 14.539456], [9.343498, 5.372293, 14.235671], [5.091819, 6.825573, 12.339024], [7.311787, 5.143262, 12.328502], [3.946122, 0.576204, 12.337951], [6.168421, -1.103151, 12.335824], [-0.015314, 0.038184, 12.254259], [4.208324, -1.369695, 10.325973], [9.28474, 5.391041, 10.323013], [5.920778, 0.882216, 10.328265], [5.325556, 4.853365, 10.312266], [1.968106, 0.339243, 10.32753], [6.172199, -1.089228, 8.333967], [5.608898, 2.866414, 8.384423], [5.063995, 6.826134, 8.292266], [7.288166, 5.177596, 8.303066], [3.932079, 0.565014, 8.310939], [5.237714, 4.826648, 6.35344], [1.923732, 0.335299, 6.374366], [4.199247, -1.430434, 6.071839], [9.373706, 5.481097, 6.404689], [5.892707, 0.862921, 6.396856]]}, "relaxed_by_dft_angstrom": {"symbols": ["Al", "Al", "Al", "Al", "Al", "Al", "Al", "Al", "Al", "Al", "Al", "Al", "Al", "Al", "Al", "Al", "Al", "Al", "Al", "Al", "Al", "Al", "Al", "Al", "Al", "Al", "Al", "Al", "Al", "Al", "Al", "Al", "Al", "Al", "Al", "Al", "Al", "Al", "Al", "Al", "Al", "Al", "Al", "Al", "Al", "Al", "Cd", "Al", "Al", "Al", "Al", "Al", "Al", "Al", "Al", "Al", "Al", "Al", "Al", "Al", "Al", "Al", "Al", "Al", "Al", "Al", "Al", "Al", "Al", "Al", "Al", "Al", "Al", "Al", "Al", "Al", "Al", "Al", "Al", "Al", "Al", "Al", "Al", "Al", "Al", "Al", "Al", "Al", "Al", "Al", "Al", "Al", "Al", "Al", "Al", "Al", "Al", "Al", "Al", "Al"], "cell": [[8.470856, -2.823619, 0.0], [2.823619, 8.470856, 0.0], [0.0, 0.0, 20.58118]], "positions": [[8.533805, 2.8224, 16.666422], [2.795967, 2.822697, 16.668891], [2.850129, 5.600581, 16.659479], [8.480224, -2.818931, 16.366702], [8.493756, 0.045137, 16.673556], [9.931594, 4.242408, 18.572341], [4.272382, 4.205357, 18.575695], [7.066997, 1.434144, 18.573422], [1.408438, 1.391957, 18.573597], [9.907816, 1.409483, 18.658622], [8.497912, -2.8309, 0.008101], [8.476184, -0.00765, 0.005235], [8.497328, 2.836736, 0.005675], [2.84928, 2.791265, 0.004749], [2.871465, 5.642001, 0.00648], [1.410217, 1.386385, 2.021508], [9.916834, 1.397802, 1.92436], [9.942393, 4.246699, 2.021747], [4.267411, 4.206602, 2.020652], [7.062306, 1.421766, 2.014035], [2.791905, 2.814329, 3.930475], [2.852793, 5.596275, 3.948569], [5.613095, 2.816588, 4.193075], [8.497093, 0.028958, 3.92428], [8.550619, 2.797949, 3.858294], [3.113468, 6.564889, 14.23815], [8.142585, -0.849501, 14.242581], [7.577398, 3.169834, 14.248171], [9.872027, 1.437399, 14.541647], [3.696743, 2.551932, 14.233309], [7.915217, 1.180822, 12.334812], [1.665015, 2.321469, 12.335065], [9.593791, 3.399659, 12.329679], [3.343635, 4.544431, 12.332075], [5.633976, 2.862152, 12.247919], [9.864104, 1.449904, 10.318306], [3.636353, 2.563302, 10.321736], [3.106734, 6.524697, 10.32073], [8.154164, -0.79924, 10.322884], [7.616481, 3.161814, 10.316518], [3.338559, 4.544461, 8.298799], [8.462195, -2.776771, 8.385367], [7.914398, 1.153786, 8.320028], [1.668898, 2.318812, 8.296502], [9.616163, 3.410961, 8.314233], [8.155224, -0.831688, 6.379012], [7.603913, 3.169448, 6.298791], [9.932237, 1.395412, 6.061607], [3.703406, 2.543109, 6.378799], [3.105258, 6.575171, 6.383049], [2.884479, -0.001354, 16.666898], [8.443516, 5.643412, 16.66918], [5.670425, -0.046799, 16.6609], [5.660654, 2.8268, 16.368268], [5.673417, 5.689961, 16.676045], [4.282942, 1.418981, 18.57275], [7.094965, -1.442602, 18.573974], [4.24483, 7.079086, 18.572499], [7.057647, 4.216926, 18.578126], [4.260993, -1.414296, 18.659285], [5.672166, 2.815426, 0.009274], [5.651737, 5.642979, 0.010781], [2.848122, 0.009417, 0.007342], [8.496365, 5.619583, 0.009634], [5.691993, -0.010418, 0.006434], [7.054957, 4.21799, 2.019493], [4.263199, -1.413694, 1.944164], [4.277787, 1.413053, 2.018008], [7.095665, -1.444842, 2.025774], [4.248443, 7.076813, 2.034856], [8.45403, 5.646289, 3.937298], [5.675899, -0.044555, 3.947459], [0.014637, -0.002218, 4.243596], [5.678752, 5.686433, 3.935214], [2.889411, -0.001461, 3.942202], [5.940743, 0.917912, 14.239533], [5.320602, 4.797619, 14.243981], [1.929129, 0.346638, 14.249876], [4.22708, -1.385448, 14.543191], [9.341408, 5.374654, 14.231664], [5.089295, 6.825658, 12.337816], [7.310739, 5.144047, 12.332321], [3.946792, 0.573593, 12.336079], [6.167, -1.103128, 12.330219], [-0.014169, 0.039926, 12.249843], [4.211454, -1.371582, 10.320595], [9.289003, 5.389978, 10.317721], [5.922485, 0.872825, 10.320081], [5.324542, 4.852597, 10.319693], [1.970309, 0.338077, 10.323702], [6.165146, -1.101571, 8.307072], [5.61377, 2.861359, 8.393357], [5.084029, 6.834435, 8.294683], [7.302868, 5.166984, 8.311936], [3.937446, 0.575751, 8.302584], [5.276807, 4.825166, 6.377525], [1.928503, 0.350408, 6.367847], [4.215352, -1.383556, 6.078887], [9.367044, 5.429045, 6.396218], [5.905923, 0.881928, 6.393271]]}}, {"cell": "Σ5(100) twist boundary with one Cd", "site": "in place of one Al, 0.1 Å from site 3, with like sites only 2.79 Å apart, 12 neighbours at 2.80–2.99 Å and the next at 3.90", "energy_from_the_grain_eV": -0.017, "k_mesh": [6, 6, 3], "energy_eV": -61763.2062493543, "stress_GPa": [[-0.4769, -0.0003, 0.0501], [-0.0003, -0.5114, -0.0442], [0.0501, -0.0442, -0.3246]], "total_site_moment_bohr_magnetons": 0.0, "start_made_by": "relaxation in the learned potential PET-OMat", "start_angstrom": {"symbols": ["Al", "Al", "Al", "Al", "Al", "Al", "Al", "Al", "Al", "Al", "Al", "Al", "Al", "Al", "Al", "Al", "Al", "Al", "Al", "Al", "Al", "Al", "Al", "Al", "Al", "Al", "Al", "Al", "Al", "Al", "Al", "Al", "Al", "Al", "Al", "Al", "Al", "Al", "Al", "Al", "Al", "Al", "Cd", "Al", "Al", "Al", "Al", "Al", "Al", "Al", "Al", "Al", "Al", "Al", "Al", "Al", "Al", "Al", "Al", "Al", "Al", "Al", "Al", "Al", "Al", "Al", "Al", "Al", "Al", "Al", "Al", "Al", "Al", "Al", "Al", "Al", "Al", "Al", "Al", "Al", "Al", "Al", "Al", "Al", "Al", "Al", "Al", "Al", "Al", "Al", "Al", "Al", "Al", "Al", "Al", "Al", "Al", "Al", "Al", "Al"], "cell": [[8.470856, -2.823619, 0.0], [2.823619, 8.470856, 0.0], [0.0, 0.0, 20.58118]], "positions": [[8.528485, 2.834299, 16.668047], [2.790449, 2.833266, 16.678008], [2.838158, 5.609994, 16.672715], [8.474329, -2.811749, 16.37547], [8.48849, 0.053758, 16.673739], [9.922738, 4.257177, 18.576494], [4.264893, 4.217961, 18.579322], [7.061521, 1.444367, 18.576388], [1.401032, 1.404891, 18.579871], [9.898123, 1.42068, 18.663359], [8.490105, -2.820028, 0.00907], [8.470891, 0.003292, 0.010128], [8.489037, 2.847422, 0.007216], [2.843987, 2.806061, 0.005431], [2.864322, 5.654617, 0.005902], [1.413227, 1.397734, 2.019494], [9.910896, 1.415279, 1.92984], [9.929526, 4.24839, 2.020204], [4.268312, 4.216082, 2.017939], [7.064327, 1.43641, 2.017439], [2.801962, 2.825842, 3.927769], [2.855441, 5.612516, 3.936199], [5.642715, 2.823905, 4.218552], [8.497568, 0.044324, 3.914733], [8.535105, 2.814621, 3.914512], [3.124217, 6.552026, 14.25162], [8.149681, -0.854856, 14.243567], [7.586444, 3.1564, 14.244288], [9.881874, 1.42744, 14.541471], [3.70182, 2.538215, 14.249404], [7.921596, 1.172515, 12.331229], [1.672014, 2.308964, 12.341034], [9.605956, 3.391857, 12.334615], [3.362271, 4.534337, 12.348954], [5.634016, 2.856869, 12.258059], [9.909872, 1.447735, 10.351606], [3.647866, 2.553282, 10.327502], [3.112101, 6.522982, 10.317453], [8.158413, -0.832992, 10.360637], [7.610299, 3.191621, 10.354725], [3.33251, 4.544569, 8.29081], [8.472177, -2.776205, 8.381691], [7.935194, 1.179621, 8.250967], [1.718815, 2.261331, 8.294413], [9.622383, 3.460967, 8.296665], [8.157374, -0.910215, 6.317592], [7.552039, 3.233811, 6.297554], [9.909836, 1.438214, 6.008971], [3.688577, 2.546082, 6.375512], [3.113846, 6.562347, 6.374741], [2.882628, 0.011345, 16.67212], [8.436094, 5.659029, 16.676959], [5.664812, -0.033786, 16.665246], [5.654679, 2.835802, 16.37176], [5.663423, 5.703837, 16.679388], [4.278592, 1.431499, 18.576928], [7.086867, -1.427455, 18.579049], [4.237272, 7.093381, 18.578366], [7.049186, 4.228494, 18.57999], [4.25354, -1.401514, 18.663762], [5.663781, 2.8266, 0.008559], [5.64725, 5.65229, 0.009002], [2.843941, 0.022739, 0.00944], [8.48881, 5.630754, 0.010024], [5.686181, 0.002909, 0.011964], [7.052382, 4.221892, 2.018504], [4.255567, -1.410361, 1.94116], [4.281867, 1.425058, 2.024456], [7.094463, -1.441831, 2.01997], [4.247085, 7.087519, 2.024033], [8.44274, 5.636725, 3.933612], [5.677802, -0.059065, 3.926792], [0.018505, -0.009743, 4.219722], [5.673239, 5.690343, 3.931529], [2.894587, 0.002678, 3.940794], [5.948049, 0.909519, 14.238873], [5.332803, 4.789593, 14.255647], [1.929883, 0.333295, 14.255753], [4.232929, -1.392434, 14.546756], [9.349781, 5.36205, 14.24924], [5.094806, 6.814657, 12.341668], [7.316797, 5.145496, 12.35018], [3.942477, 0.563372, 12.347876], [6.169502, -1.117183, 12.341244], [-0.010496, 0.015258, 12.264005], [4.218852, -1.395229, 10.316521], [9.295188, 5.38813, 10.320759], [5.894826, 0.856085, 10.359138], [5.3244, 4.843088, 10.320103], [1.980596, 0.324604, 10.327206], [6.144489, -1.148382, 8.274428], [5.593659, 2.881401, 8.377213], [5.093792, 6.814304, 8.293007], [7.300779, 5.123822, 8.289643], [3.960718, 0.560785, 8.299912], [5.299313, 4.796141, 6.368545], [1.949178, 0.31199, 6.366001], [4.231631, -1.420588, 6.063984], [9.352696, 5.374139, 6.36838], [5.881458, 0.90946, 6.332756]]}, "relaxed_by_dft_angstrom": {"symbols": ["Al", "Al", "Al", "Al", "Al", "Al", "Al", "Al", "Al", "Al", "Al", "Al", "Al", "Al", "Al", "Al", "Al", "Al", "Al", "Al", "Al", "Al", "Al", "Al", "Al", "Al", "Al", "Al", "Al", "Al", "Al", "Al", "Al", "Al", "Al", "Al", "Al", "Al", "Al", "Al", "Al", "Al", "Cd", "Al", "Al", "Al", "Al", "Al", "Al", "Al", "Al", "Al", "Al", "Al", "Al", "Al", "Al", "Al", "Al", "Al", "Al", "Al", "Al", "Al", "Al", "Al", "Al", "Al", "Al", "Al", "Al", "Al", "Al", "Al", "Al", "Al", "Al", "Al", "Al", "Al", "Al", "Al", "Al", "Al", "Al", "Al", "Al", "Al", "Al", "Al", "Al", "Al", "Al", "Al", "Al", "Al", "Al", "Al", "Al", "Al"], "cell": [[8.470856, -2.823619, 0.0], [2.823619, 8.470856, 0.0], [0.0, 0.0, 20.58118]], "positions": [[8.530161, 2.831034, 16.669507], [2.790185, 2.831076, 16.672522], [2.84161, 5.608593, 16.669296], [8.480469, -2.812593, 16.372792], [8.487787, 0.054482, 16.674245], [9.924377, 4.253256, 18.578113], [4.265784, 4.215139, 18.578154], [7.06321, 1.442791, 18.578463], [1.402117, 1.40428, 18.579225], [9.899998, 1.41971, 18.663536], [8.489691, -2.821204, 0.009802], [8.469661, 0.004985, 0.010637], [8.489676, 2.847417, 0.011201], [2.841157, 2.806814, 0.010761], [2.863818, 5.651008, 0.009929], [1.405298, 1.39904, 2.023458], [9.904933, 1.417051, 1.938161], [9.928269, 4.249866, 2.026071], [4.271342, 4.213739, 2.0185], [7.063654, 1.440352, 2.02341], [2.806828, 2.826824, 3.92041], [2.861853, 5.612274, 3.931842], [5.655091, 2.827586, 4.227165], [8.496195, 0.048326, 3.923535], [8.537941, 2.820887, 3.926075], [3.120677, 6.558964, 14.247742], [8.151487, -0.855573, 14.244919], [7.580506, 3.158774, 14.248038], [9.876953, 1.432096, 14.54581], [3.701068, 2.53891, 14.242877], [7.919739, 1.168613, 12.33104], [1.674055, 2.308393, 12.339636], [9.600985, 3.391919, 12.33978], [3.353122, 4.536503, 12.34517], [5.633373, 2.8526, 12.255763], [9.890713, 1.444292, 10.341452], [3.64586, 2.553574, 10.325906], [3.112019, 6.517361, 10.325313], [8.162653, -0.828523, 10.337513], [7.612461, 3.173738, 10.34108], [3.336086, 4.542464, 8.296459], [8.469818, -2.785981, 8.380692], [7.944242, 1.182328, 8.215966], [1.714051, 2.272239, 8.297012], [9.624097, 3.444945, 8.301015], [8.154945, -0.91119, 6.326056], [7.552879, 3.230758, 6.311688], [9.929385, 1.440619, 6.001722], [3.687808, 2.547263, 6.37406], [3.113228, 6.56467, 6.372972], [2.882097, 0.008187, 16.674044], [8.439306, 5.655454, 16.676375], [5.66594, -0.037472, 16.669246], [5.656489, 2.832535, 16.372046], [5.66535, 5.698984, 16.679951], [4.277066, 1.430913, 18.576846], [7.09013, -1.430864, 18.578632], [4.236832, 7.090649, 18.576925], [7.050791, 4.225217, 18.579541], [4.253932, -1.404306, 18.664372], [5.665942, 2.826929, 0.009766], [5.646708, 5.652396, 0.008505], [2.842608, 0.024785, 0.008505], [8.489387, 5.630446, 0.011544], [5.687588, 0.004262, 0.010123], [7.053492, 4.223203, 2.023056], [4.255268, -1.408767, 1.938586], [4.279124, 1.424731, 2.021854], [7.093703, -1.437033, 2.022748], [4.243964, 7.088066, 2.022062], [8.442487, 5.645288, 3.933227], [5.671084, -0.050343, 3.925055], [0.011455, -0.005082, 4.228016], [5.674338, 5.69365, 3.926391], [2.883952, 0.004513, 3.9346], [5.947327, 0.90897, 14.243209], [5.324756, 4.789472, 14.254173], [1.934767, 0.33758, 14.255368], [4.230611, -1.390341, 14.554098], [9.347349, 5.365166, 14.244701], [5.099023, 6.814302, 12.346577], [7.315486, 5.137157, 12.345999], [3.952299, 0.560532, 12.343366], [6.172812, -1.117005, 12.339521], [-0.006056, 0.024498, 12.258895], [4.219232, -1.392004, 10.321087], [9.292985, 5.378265, 10.325357], [5.911484, 0.858845, 10.335394], [5.326031, 4.844522, 10.324793], [1.983268, 0.319986, 10.325076], [6.150574, -1.148565, 8.287241], [5.594956, 2.880819, 8.37503], [5.090857, 6.815579, 8.294487], [7.301609, 5.130499, 8.296131], [3.959903, 0.5559, 8.295547], [5.294192, 4.805232, 6.36465], [1.946079, 0.323367, 6.366452], [4.221616, -1.408051, 6.063625], [9.338845, 5.365371, 6.375927], [5.887877, 0.901615, 6.339681]]}}], "run_times": ["r²SCAN equation of state in the DFT code (1 atoms): 5 s on 16 vCPUs (AMD EPYC).", "vibrations with the learned potential PET-OMat (108 atoms): 67 s on 16 vCPUs (Intel Xeon).", "search for sites, and vibrations, with the learned potential PET-OMat, 4 runs (88 to 108 atoms): 79 to 256 s each on 16 vCPUs (AMD EPYC, Intel Xeon).", "r²SCAN relaxation, 14 runs (88 to 108 atoms): 35 to 718 s each on 16 vCPUs (AMD EPYC, Intel Xeon).", "search for the boundary's structure with the learned potential PET-OMat, 3 runs (88 to 100 atoms): 37 to 52 s each on 16 vCPUs (Intel Xeon)."]}